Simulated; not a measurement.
{"material": "N in W at 400 K", "family": "solutes at the grain boundaries of liners, plugs and other chip metals", "design": {"metal": "W", "solute": "N", "kelvin": 400}, "subject": "A solute's segregation to high-angle grain boundaries of a metal", "method": "The DFT code: r²SCAN with PAW at 420 eV and Gaussian smearing of 0.2 eV, extrapolated to none, with spin where the host is Co, and a starting spin on solutes that may keep one. One solute lies in a crystal of 96 to 128 atoms, or at one of three high-angle boundaries in a periodic bicrystal of 80 to 112. The learned potential PET-OMat (or PET-MAD, for Ti, and for O and F in Co, Mo and W) picks up to four sites at each, and DFT relaxes them. The boundaries' widths, the harmonic vibrations and the thermal expansion come from such a potential. White and Coghlan's isotherm combines the sites. Each energy is corrected, from DFT's stress, for the strain that the cell would release if the grain could swell or the boundary widen. The boundary's stiffness is the potential's.", "check_against_measurements": {"summary": "No usable free energy of one solute was found measured in any of these metals, so the checks are on others. On fourteen pairs in Cu, Ni, Al, Pt and Nb, the change between two solutes was 0.28 eV off, against 0.46 for predicting no change, and on ten in Fe it was 0.55 against 0.35, mostly since P and S were 1.1 and 0.7 eV too strong, with nearly every large change in the right direction. The measured values were about 0.6 of ours, so the error grows with the strength. Four pairs in hcp metals were checked, which is too few for a verdict. Ca and Y in Mg (−0.37 and −0.25 eV) were near the −0.32 and −0.27 that we derived from single boundaries' profiles (Mouhib 2024, whose own value from the peak is about −0.16, and Robson 2016). Co and Cr in Zr were too strong by 1.2 and 0.5 eV, against tracer diffusion's −0.07 and 0 (Corvalán Moya 2007), and the cause is unchecked. In an as-grown Ru film, which needn't be at equilibrium, one impurity that segregates in our calculation wasn't enriched at the boundaries (Wang and co-workers). Nothing checks the deepest site or the added volume, and the clean boundaries' energies, which the reports print, failed a check against hot metals, by threefold in W and Mo.", "properties": {"free energy of segregation to the boundaries": {"bar": "unchecked", "least_change_taken_as_resolved": "0.7 eV"}}, "failed": {"a clean boundary's energy": "an error in a change of 0.60 in the logarithm, against a bar of 0.30 and 0.50 for predicting no change"}}, "limits": "Three ordered boundaries stand for a polycrystal's. The sites fill independently, so solutes neither attract nor repel one another, beyond their own images 5 to 10 Å away. Whether the solute would dissolve or precipitate isn't tested. A site is set aside if the boundary rebuilds around it and stays so without the solute. In the small cell one grain can slide about 1 Å towards a solute. Such sites are kept, and their number is rough. A solute with no preference comes out near −0.05 eV, since the sites that are counted can make several monolayers. The boundaries in Ti, hcp Co and Au include twins or other boundaries of low energy, since some that are more general rebuild in the potential. r²SCAN in the DFT code gives hcp Co a fault of −75 mJ/m², against a measured 27 (Korner 1983), and magnetises Pd, which is held nonmagnetic here. The causes are unchecked. A solute with spin starts from one state in each cell, and no lower one is sought. In test cells of non-magnetic metals, of which only Cu's had a grain boundary, other starts lowered none by more than 0.13 eV, except Co in Au (0.7 eV). At the twist boundaries of Ti and hcp Co, the k-mesh lacks some of the cell's symmetry along its long axis, which the DFT code may warn of. The effect wasn't measured.", "values": [{"property": "volume that one dissolved atom adds", "value": 7.709, "unit": "Å³"}, {"property": "free energy of segregation to the boundaries", "value": -2.917, "unit": "eV"}, {"property": "segregation energy at the deepest site that was calculated", "value": -3.32, "unit": "eV"}], "free_energy_of_segregation_eV_by_kelvin": {"400": -2.917, "500": -2.856, "600": -2.793, "700": -2.729, "800": -2.664, "900": -2.6}, "report": "W is bcc here, with a = 3.169 Å and a bulk modulus of 320 GPa.\nIn the grain, N (interstitial, 6 neighbours at 1.92–2.21 Å and the next at 3.56) changes the volume by +7.71 Å³, or +48% of one W atom's. The learned potential PET-OMat relaxed that cell, and r²SCAN relaxed it further.\nThe energy to move one N from the grain to each site, without vibrations, so that a negative one attracts it. The learned potential PET-OMat picked and first relaxed these sites, and r²SCAN in the DFT code relaxed them further wherever its forces asked for that. A site's number names a place in that clean boundary, and is the same for every solute in this metal. Its count can take in other sites that are nearly alike.\n  Σ3(111) tilt, clean 2.58 J/m² at 0 K:\n    -3.17 eV, counted as 5.7 sites/nm² (interstitial, 6 neighbours at 2.13–2.20 Å and the next at 3.47)\n    -2.56 eV, counted as 5.7 sites/nm² (interstitial, with like sites only 2.81 Å apart, 6 neighbours at 2.12–2.19 Å and the next at 3.42)\n  Σ5(310) tilt, clean 2.38 J/m² at 0 K:\n    -2.37 eV, counted as 6.3 sites/nm² (interstitial, 5 neighbours at 1.98–2.16 Å and the next at 3.23)\n    -2.27 eV, counted as 6.3 sites/nm² (interstitial, 8 neighbours at 2.15–2.83 Å and the next at 3.61)\n    -1.92 eV, counted as 6.3 sites/nm² (interstitial, 6 neighbours at 1.95–2.40 Å and the next at 3.56)\n  Σ5(210) tilt, clean 2.93 J/m² at 0 K:\n    -3.32 eV, counted as 4.5 sites/nm² (interstitial, 6 neighbours at 2.10–2.20 Å and the next at 3.50)\n    -3.14 eV, counted as 4.5 sites/nm² (interstitial, 5 neighbours at 2.00–2.08 Å and the next at 3.30)\n    -3.13 eV, counted as 4.5 sites/nm² (interstitial, 5 neighbours at 2.05–2.18 Å and the next at 3.24)\n    Sites set aside, since the metal stayed rebuilt in the potential once the solute was gone: 6.\nTo the three boundaries together, at 400 K and a quarter of a monolayer, the free energy of segregation is -2.92 eV. It would be -3.08 without the vibrations and thermal expansion, which are the learned potential's, on the structures that it relaxed.", "cells": [{"cell": "clean grain", "k_mesh": [6, 6, 6], "energy_eV": -1330853.9643856292, "stress_GPa": [[0.0317, 0.0, -0.0], [0.0, 0.0317, 0.0], [-0.0, 0.0, 0.0317]], "total_site_moment_bohr_magnetons": 0.0, "start_made_by": "the ideal lattice", "start_angstrom": {"symbols": ["W", "W", "W", "W", "W", "W", "W", "W", "W", "W", "W", "W", "W", "W", "W", "W", "W", "W", "W", "W", "W", "W", "W", "W", "W", "W", "W", "W", "W", "W", "W", "W", "W", "W", "W", "W", "W", "W", "W", "W", "W", "W", "W", "W", "W", "W", "W", "W", "W", "W", "W", "W", "W", "W", "W", "W", "W", "W", "W", "W", "W", "W", "W", "W", "W", "W", "W", "W", "W", "W", "W", "W", "W", "W", "W", "W", "W", "W", "W", "W", "W", "W", "W", "W", "W", "W", "W", "W", "W", "W", "W", "W", "W", "W", "W", "W", "W", "W", "W", "W", "W", "W", "W", "W", "W", "W", "W", "W", "W", "W", "W", "W", "W", "W", "W", "W", "W", "W", "W", "W", "W", "W", "W", "W", "W", "W", "W", "W"], "cell": [[12.6752, 0.0, 0.0], [0.0, 12.6752, 0.0], [0.0, 0.0, 12.6752]], "positions": [[0.0, 0.0, 0.0], [1.5844, 1.5844, 1.5844], [0.0, 0.0, 3.1688], [1.5844, 1.5844, 4.7532], [0.0, 0.0, 6.3376], [1.5844, 1.5844, 7.922], [0.0, 0.0, 9.5064], [1.5844, 1.5844, 11.0908], [0.0, 3.1688, 0.0], [1.5844, 4.7532, 1.5844], [0.0, 3.1688, 3.1688], [1.5844, 4.7532, 4.7532], [0.0, 3.1688, 6.3376], [1.5844, 4.7532, 7.922], [0.0, 3.1688, 9.5064], [1.5844, 4.7532, 11.0908], [0.0, 6.3376, 0.0], [1.5844, 7.922, 1.5844], [0.0, 6.3376, 3.1688], [1.5844, 7.922, 4.7532], [0.0, 6.3376, 6.3376], [1.5844, 7.922, 7.922], [0.0, 6.3376, 9.5064], [1.5844, 7.922, 11.0908], [0.0, 9.5064, 0.0], [1.5844, 11.0908, 1.5844], [0.0, 9.5064, 3.1688], [1.5844, 11.0908, 4.7532], [0.0, 9.5064, 6.3376], [1.5844, 11.0908, 7.922], [0.0, 9.5064, 9.5064], [1.5844, 11.0908, 11.0908], [3.1688, 0.0, 0.0], [4.7532, 1.5844, 1.5844], [3.1688, 0.0, 3.1688], [4.7532, 1.5844, 4.7532], [3.1688, 0.0, 6.3376], [4.7532, 1.5844, 7.922], [3.1688, 0.0, 9.5064], [4.7532, 1.5844, 11.0908], [3.1688, 3.1688, 0.0], [4.7532, 4.7532, 1.5844], [3.1688, 3.1688, 3.1688], [4.7532, 4.7532, 4.7532], [3.1688, 3.1688, 6.3376], [4.7532, 4.7532, 7.922], [3.1688, 3.1688, 9.5064], [4.7532, 4.7532, 11.0908], [3.1688, 6.3376, 0.0], [4.7532, 7.922, 1.5844], [3.1688, 6.3376, 3.1688], [4.7532, 7.922, 4.7532], [3.1688, 6.3376, 6.3376], [4.7532, 7.922, 7.922], [3.1688, 6.3376, 9.5064], [4.7532, 7.922, 11.0908], [3.1688, 9.5064, 0.0], [4.7532, 11.0908, 1.5844], [3.1688, 9.5064, 3.1688], [4.7532, 11.0908, 4.7532], [3.1688, 9.5064, 6.3376], [4.7532, 11.0908, 7.922], [3.1688, 9.5064, 9.5064], [4.7532, 11.0908, 11.0908], [6.3376, 0.0, 0.0], [7.922, 1.5844, 1.5844], [6.3376, 0.0, 3.1688], [7.922, 1.5844, 4.7532], [6.3376, 0.0, 6.3376], [7.922, 1.5844, 7.922], [6.3376, 0.0, 9.5064], [7.922, 1.5844, 11.0908], [6.3376, 3.1688, 0.0], [7.922, 4.7532, 1.5844], [6.3376, 3.1688, 3.1688], [7.922, 4.7532, 4.7532], [6.3376, 3.1688, 6.3376], [7.922, 4.7532, 7.922], [6.3376, 3.1688, 9.5064], [7.922, 4.7532, 11.0908], [6.3376, 6.3376, 0.0], [7.922, 7.922, 1.5844], [6.3376, 6.3376, 3.1688], [7.922, 7.922, 4.7532], [6.3376, 6.3376, 6.3376], [7.922, 7.922, 7.922], [6.3376, 6.3376, 9.5064], [7.922, 7.922, 11.0908], [6.3376, 9.5064, 0.0], [7.922, 11.0908, 1.5844], [6.3376, 9.5064, 3.1688], [7.922, 11.0908, 4.7532], [6.3376, 9.5064, 6.3376], [7.922, 11.0908, 7.922], [6.3376, 9.5064, 9.5064], [7.922, 11.0908, 11.0908], [9.5064, 0.0, 0.0], [11.0908, 1.5844, 1.5844], [9.5064, 0.0, 3.1688], [11.0908, 1.5844, 4.7532], [9.5064, 0.0, 6.3376], [11.0908, 1.5844, 7.922], [9.5064, 0.0, 9.5064], [11.0908, 1.5844, 11.0908], [9.5064, 3.1688, 0.0], [11.0908, 4.7532, 1.5844], [9.5064, 3.1688, 3.1688], [11.0908, 4.7532, 4.7532], [9.5064, 3.1688, 6.3376], [11.0908, 4.7532, 7.922], [9.5064, 3.1688, 9.5064], [11.0908, 4.7532, 11.0908], [9.5064, 6.3376, 0.0], [11.0908, 7.922, 1.5844], [9.5064, 6.3376, 3.1688], [11.0908, 7.922, 4.7532], [9.5064, 6.3376, 6.3376], [11.0908, 7.922, 7.922], [9.5064, 6.3376, 9.5064], [11.0908, 7.922, 11.0908], [9.5064, 9.5064, 0.0], [11.0908, 11.0908, 1.5844], [9.5064, 9.5064, 3.1688], [11.0908, 11.0908, 4.7532], [9.5064, 9.5064, 6.3376], [11.0908, 11.0908, 7.922], [9.5064, 9.5064, 9.5064], [11.0908, 11.0908, 11.0908]]}, "relaxed_by_dft_angstrom": {"symbols": ["W", "W", "W", "W", "W", "W", "W", "W", "W", "W", "W", "W", "W", "W", "W", "W", "W", "W", "W", "W", "W", "W", "W", "W", "W", "W", "W", "W", "W", "W", "W", "W", "W", "W", "W", "W", "W", "W", "W", "W", "W", "W", "W", "W", "W", "W", "W", "W", "W", "W", "W", "W", "W", "W", "W", "W", "W", "W", "W", "W", "W", "W", "W", "W", "W", "W", "W", "W", "W", "W", "W", "W", "W", "W", "W", "W", "W", "W", "W", "W", "W", "W", "W", "W", "W", "W", "W", "W", "W", "W", "W", "W", "W", "W", "W", "W", "W", "W", "W", "W", "W", "W", "W", "W", "W", "W", "W", "W", "W", "W", "W", "W", "W", "W", "W", "W", "W", "W", "W", "W", "W", "W", "W", "W", "W", "W", "W", "W"], "cell": [[12.6752, 0.0, 0.0], [0.0, 12.6752, 0.0], [0.0, 0.0, 12.6752]], "positions": [[-0.0, -0.0, -0.0], [1.5844, 1.5844, 1.5844], [-0.0, -0.0, 3.1688], [1.5844, 1.5844, 4.7532], [-0.0, -0.0, 6.3376], [1.5844, 1.5844, 7.922], [-0.0, -0.0, 9.5064], [1.5844, 1.5844, 11.0908], [-0.0, 3.1688, -0.0], [1.5844, 4.7532, 1.5844], [-0.0, 3.1688, 3.1688], [1.5844, 4.7532, 4.7532], [-0.0, 3.1688, 6.3376], [1.5844, 4.7532, 7.922], [-0.0, 3.1688, 9.5064], [1.5844, 4.7532, 11.0908], [-0.0, 6.3376, -0.0], [1.5844, 7.922, 1.5844], [-0.0, 6.3376, 3.1688], [1.5844, 7.922, 4.7532], [-0.0, 6.3376, 6.3376], [1.5844, 7.922, 7.922], [-0.0, 6.3376, 9.5064], [1.5844, 7.922, 11.0908], [-0.0, 9.5064, -0.0], [1.5844, 11.0908, 1.5844], [-0.0, 9.5064, 3.1688], [1.5844, 11.0908, 4.7532], [-0.0, 9.5064, 6.3376], [1.5844, 11.0908, 7.922], [-0.0, 9.5064, 9.5064], [1.5844, 11.0908, 11.0908], [3.1688, -0.0, -0.0], [4.7532, 1.5844, 1.5844], [3.1688, -0.0, 3.1688], [4.7532, 1.5844, 4.7532], [3.1688, -0.0, 6.3376], [4.7532, 1.5844, 7.922], [3.1688, -0.0, 9.5064], [4.7532, 1.5844, 11.0908], [3.1688, 3.1688, -0.0], [4.7532, 4.7532, 1.5844], [3.1688, 3.1688, 3.1688], [4.7532, 4.7532, 4.7532], [3.1688, 3.1688, 6.3376], [4.7532, 4.7532, 7.922], [3.1688, 3.1688, 9.5064], [4.7532, 4.7532, 11.0908], [3.1688, 6.3376, -0.0], [4.7532, 7.922, 1.5844], [3.1688, 6.3376, 3.1688], [4.7532, 7.922, 4.7532], [3.1688, 6.3376, 6.3376], [4.7532, 7.922, 7.922], [3.1688, 6.3376, 9.5064], [4.7532, 7.922, 11.0908], [3.1688, 9.5064, -0.0], [4.7532, 11.0908, 1.5844], [3.1688, 9.5064, 3.1688], [4.7532, 11.0908, 4.7532], [3.1688, 9.5064, 6.3376], [4.7532, 11.0908, 7.922], [3.1688, 9.5064, 9.5064], [4.7532, 11.0908, 11.0908], [6.3376, -0.0, -0.0], [7.922, 1.5844, 1.5844], [6.3376, -0.0, 3.1688], [7.922, 1.5844, 4.7532], [6.3376, -0.0, 6.3376], [7.922, 1.5844, 7.922], [6.3376, -0.0, 9.5064], [7.922, 1.5844, 11.0908], [6.3376, 3.1688, -0.0], [7.922, 4.7532, 1.5844], [6.3376, 3.1688, 3.1688], [7.922, 4.7532, 4.7532], [6.3376, 3.1688, 6.3376], [7.922, 4.7532, 7.922], [6.3376, 3.1688, 9.5064], [7.922, 4.7532, 11.0908], [6.3376, 6.3376, -0.0], [7.922, 7.922, 1.5844], [6.3376, 6.3376, 3.1688], [7.922, 7.922, 4.7532], [6.3376, 6.3376, 6.3376], [7.922, 7.922, 7.922], [6.3376, 6.3376, 9.5064], [7.922, 7.922, 11.0908], [6.3376, 9.5064, -0.0], [7.922, 11.0908, 1.5844], [6.3376, 9.5064, 3.1688], [7.922, 11.0908, 4.7532], [6.3376, 9.5064, 6.3376], [7.922, 11.0908, 7.922], [6.3376, 9.5064, 9.5064], [7.922, 11.0908, 11.0908], [9.5064, -0.0, -0.0], [11.0908, 1.5844, 1.5844], [9.5064, -0.0, 3.1688], [11.0908, 1.5844, 4.7532], [9.5064, -0.0, 6.3376], [11.0908, 1.5844, 7.922], [9.5064, -0.0, 9.5064], [11.0908, 1.5844, 11.0908], [9.5064, 3.1688, -0.0], [11.0908, 4.7532, 1.5844], [9.5064, 3.1688, 3.1688], [11.0908, 4.7532, 4.7532], [9.5064, 3.1688, 6.3376], [11.0908, 4.7532, 7.922], [9.5064, 3.1688, 9.5064], [11.0908, 4.7532, 11.0908], [9.5064, 6.3376, -0.0], [11.0908, 7.922, 1.5844], [9.5064, 6.3376, 3.1688], [11.0908, 7.922, 4.7532], [9.5064, 6.3376, 6.3376], [11.0908, 7.922, 7.922], [9.5064, 6.3376, 9.5064], [11.0908, 7.922, 11.0908], [9.5064, 9.5064, -0.0], [11.0908, 11.0908, 1.5844], [9.5064, 9.5064, 3.1688], [11.0908, 11.0908, 4.7532], [9.5064, 9.5064, 6.3376], [11.0908, 11.0908, 7.922], [9.5064, 9.5064, 9.5064], [11.0908, 11.0908, 11.0908]]}}, {"cell": "grain with one N", "site": "interstitial, 6 neighbours at 1.92–2.21 Å and the next at 3.56", "energy_from_the_grain_eV": 0.0, "k_mesh": [6, 6, 6], "energy_eV": -1331237.319417628, "stress_GPa": [[-2.2882, 0.0, -0.0], [0.0, -0.6243, -0.0], [-0.0, -0.0, -0.6243]], "total_site_moment_bohr_magnetons": 0.0, "start_made_by": "relaxation in the learned potential PET-OMat", "start_angstrom": {"symbols": ["W", "W", "W", "W", "W", "W", "W", "W", "W", "W", "W", "W", "W", "W", "W", "W", "W", "W", "W", "W", "W", "W", "W", "W", "W", "W", "W", "W", "W", "W", "W", "W", "W", "W", "W", "W", "W", "W", "W", "W", "W", "W", "W", "W", "W", "W", "W", "W", "W", "W", "W", "W", "W", "W", "W", "W", "W", "W", "W", "W", "W", "W", "W", "W", "W", "W", "W", "W", "W", "W", "W", "W", "W", "W", "W", "W", "W", "W", "W", "W", "W", "W", "W", "W", "W", "W", "W", "W", "W", "W", "W", "W", "W", "W", "W", "W", "W", "W", "W", "W", "W", "W", "W", "W", "W", "W", "W", "W", "W", "W", "W", "W", "W", "W", "W", "W", "W", "W", "W", "W", "W", "W", "W", "W", "W", "W", "W", "W", "N"], "cell": [[12.6752, 0.0, 0.0], [0.0, 12.6752, 0.0], [0.0, 0.0, 12.6752]], "positions": [[-0.321773, 0.001288, 0.004481], [1.585045, 1.565723, 1.568916], [-0.015083, 0.001288, 3.176347], [1.585045, 1.581401, 4.7494], [0.003052, 0.001288, 6.342081], [1.585045, 1.581401, 7.934762], [-0.015083, 0.001288, 9.507815], [1.585045, 1.565723, 11.115247], [-0.015083, 3.173154, 0.004481], [1.585045, 4.746207, 1.584594], [0.003254, 3.167922, 3.171116], [1.585045, 4.75248, 4.755674], [0.003057, 3.169504, 6.342081], [1.585045, 4.75248, 7.928489], [0.003254, 3.167922, 9.513047], [1.585045, 4.746207, 11.099568], [0.003052, 6.338888, 0.004481], [1.585045, 7.931569, 1.584594], [0.003057, 6.338888, 3.172698], [1.585045, 7.925296, 4.755674], [0.004064, 6.338888, 6.342081], [1.585045, 7.925296, 7.928489], [0.003057, 6.338888, 9.511465], [1.585045, 7.931569, 11.099568], [-0.015083, 9.504622, 0.004481], [1.585045, 11.112053, 1.568916], [0.003254, 9.509854, 3.171116], [1.585045, 11.096375, 4.7494], [0.003057, 9.508271, 6.342081], [1.585045, 11.096375, 7.934762], [0.003254, 9.509854, 9.513047], [1.585045, 11.112053, 11.115247], [3.491862, 0.001288, 0.004481], [4.799894, 1.609772, 1.612965], [3.185173, 0.001288, 3.176347], [4.754133, 1.588316, 4.762053], [3.167038, 0.001288, 6.342081], [4.754133, 1.588316, 7.92211], [3.185173, 0.001288, 9.507815], [4.799894, 1.609772, 11.071198], [3.185173, 3.173154, 0.004481], [4.754133, 4.75886, 1.59151], [3.166836, 3.167922, 3.171116], [4.750025, 4.756356, 4.75955], [3.167032, 3.169504, 6.342081], [4.750025, 4.756356, 7.924613], [3.166836, 3.167922, 9.513047], [4.754133, 4.75886, 11.092653], [3.167038, 6.338888, 0.004481], [4.754133, 7.918916, 1.59151], [3.167032, 6.338888, 3.172698], [4.750025, 7.921419, 4.75955], [3.166026, 6.338888, 6.342081], [4.750025, 7.921419, 7.924613], [3.167032, 6.338888, 9.511465], [4.754133, 7.918916, 11.092653], [3.185173, 9.504622, 0.004481], [4.799894, 11.068004, 1.612965], [3.166836, 9.509854, 3.171116], [4.754133, 11.089459, 4.762053], [3.167032, 9.508271, 6.342081], [4.754133, 11.089459, 7.92211], [3.166836, 9.509854, 9.513047], [4.799894, 11.068004, 11.071198], [6.402496, 0.001288, 0.004481], [7.922645, 1.597414, 1.600608], [6.350742, 0.001288, 3.187066], [7.922645, 1.590408, 4.765884], [6.337741, 0.001288, 6.342081], [7.922645, 1.590408, 7.918279], [6.350742, 0.001288, 9.497097], [7.922645, 1.597414, 11.083555], [6.350742, 3.183872, 0.004481], [7.922645, 4.76269, 1.593601], [6.343136, 3.182338, 3.185532], [7.922645, 4.758859, 4.762052], [6.33574, 3.172991, 6.342081], [7.922645, 4.758859, 7.92211], [6.343136, 3.182338, 9.498631], [7.922645, 4.76269, 11.090561], [6.337741, 6.338888, 0.004481], [7.922645, 7.915085, 1.593601], [6.33574, 6.338888, 3.176184], [7.922645, 7.918917, 4.762052], [6.334419, 6.338888, 6.342081], [7.922645, 7.918917, 7.92211], [6.33574, 6.338888, 9.507978], [7.922645, 7.915085, 11.090561], [6.350742, 9.493904, 0.004481], [7.922645, 11.080362, 1.600608], [6.343136, 9.495437, 3.185532], [7.922645, 11.087368, 4.765884], [6.33574, 9.504785, 6.342081], [7.922645, 11.087368, 7.918279], [6.343136, 9.495437, 9.498631], [7.922645, 11.080362, 11.083555], [9.442794, 0.001288, 0.004481], [11.045396, 1.609772, 1.612965], [9.494548, 0.001288, 3.187066], [11.091157, 1.588316, 4.762053], [9.507548, 0.001288, 6.342081], [11.091157, 1.588316, 7.92211], [9.494548, 0.001288, 9.497097], [11.045396, 1.609772, 11.071198], [9.494548, 3.183872, 0.004481], [11.091157, 4.75886, 1.59151], [9.502154, 3.182338, 3.185532], [11.095265, 4.756356, 4.75955], [9.50955, 3.172991, 6.342081], [11.095265, 4.756356, 7.924613], [9.502154, 3.182338, 9.498631], [11.091157, 4.75886, 11.092653], [9.507548, 6.338888, 0.004481], [11.091157, 7.918916, 1.59151], [9.50955, 6.338888, 3.176184], [11.095265, 7.921419, 4.75955], [9.51087, 6.338888, 6.342081], [11.095265, 7.921419, 7.924613], [9.50955, 6.338888, 9.507978], [11.091157, 7.918916, 11.092653], [9.494548, 9.493904, 0.004481], [11.045396, 11.068004, 1.612965], [9.502154, 9.495437, 3.185532], [11.091157, 11.089459, 4.762053], [9.50955, 9.504785, 6.342081], [11.091157, 11.089459, 7.92211], [9.502154, 9.495437, 9.498631], [11.045396, 11.068004, 11.071198], [1.585045, 0.001288, 0.004481]]}, "relaxed_by_dft_angstrom": {"symbols": ["W", "W", "W", "W", "W", "W", "W", "W", "W", "W", "W", "W", "W", "W", "W", "W", "W", "W", "W", "W", "W", "W", "W", "W", "W", "W", "W", "W", "W", "W", "W", "W", "W", "W", "W", "W", "W", "W", "W", "W", "W", "W", "W", "W", "W", "W", "W", "W", "W", "W", "W", "W", "W", "W", "W", "W", "W", "W", "W", "W", "W", "W", "W", "W", "W", "W", "W", "W", "W", "W", "W", "W", "W", "W", "W", "W", "W", "W", "W", "W", "W", "W", "W", "W", "W", "W", "W", "W", "W", "W", "W", "W", "W", "W", "W", "W", "W", "W", "W", "W", "W", "W", "W", "W", "W", "W", "W", "W", "W", "W", "W", "W", "W", "W", "W", "W", "W", "W", "W", "W", "W", "W", "W", "W", "W", "W", "W", "W", "N"], "cell": [[12.6752, 0.0, 0.0], [0.0, 12.6752, 0.0], [0.0, 0.0, 12.6752]], "positions": [[-0.330025, 0.001288, 0.004481], [1.585045, 1.566481, 1.569675], [-0.019376, 0.001288, 3.179701], [1.585045, 1.582588, 4.751769], [0.002862, 0.001288, 6.342081], [1.585045, 1.582588, 7.932394], [-0.019376, 0.001288, 9.504462], [1.585045, 1.566481, 11.114488], [-0.019376, 3.176507, 0.004481], [1.585045, 4.748575, 1.585782], [0.005406, 3.169098, 3.172291], [1.585045, 4.753213, 4.756406], [0.003089, 3.171247, 6.342081], [1.585045, 4.753213, 7.927756], [0.005406, 3.169098, 9.511871], [1.585045, 4.748575, 11.098381], [0.002862, 6.338888, 0.004481], [1.585045, 7.9292, 1.585782], [0.003089, 6.338888, 3.174441], [1.585045, 7.924563, 4.756406], [0.003482, 6.338888, 6.342081], [1.585045, 7.924563, 7.927756], [0.003089, 6.338888, 9.509722], [1.585045, 7.9292, 11.098381], [-0.019376, 9.501268, 0.004481], [1.585045, 11.111295, 1.569675], [0.005406, 9.508678, 3.172291], [1.585045, 11.095187, 4.751769], [0.003089, 9.506528, 6.342081], [1.585045, 11.095187, 7.932394], [0.005406, 9.508678, 9.511871], [1.585045, 11.111295, 11.114488], [3.500115, 0.001288, 0.004481], [4.794312, 1.61009, 1.613284], [3.189466, 0.001288, 3.179701], [4.755191, 1.588648, 4.763881], [3.167228, 0.001288, 6.342081], [4.755191, 1.588648, 7.920281], [3.189466, 0.001288, 9.504462], [4.794312, 1.61009, 11.070879], [3.189466, 3.176507, 0.004481], [4.755191, 4.760688, 1.591841], [3.164684, 3.169098, 3.172291], [4.751245, 4.756969, 4.760163], [3.167001, 3.171247, 6.342081], [4.751245, 4.756969, 7.924], [3.164684, 3.169098, 9.511871], [4.755191, 4.760688, 11.092322], [3.167228, 6.338888, 0.004481], [4.755191, 7.917088, 1.591841], [3.167001, 6.338888, 3.174441], [4.751245, 7.920807, 4.760163], [3.166608, 6.338888, 6.342081], [4.751245, 7.920807, 7.924], [3.167001, 6.338888, 9.509722], [4.755191, 7.917088, 11.092322], [3.189466, 9.501268, 0.004481], [4.794312, 11.067686, 1.613284], [3.164684, 9.508678, 3.172291], [4.755191, 11.089128, 4.763881], [3.167001, 9.506528, 6.342081], [4.755191, 11.089128, 7.920281], [3.164684, 9.508678, 9.511871], [4.794312, 11.067686, 11.070879], [6.402706, 0.001288, 0.004481], [7.922645, 1.596623, 1.599816], [6.351867, 0.001288, 3.186924], [7.922645, 1.590831, 4.765794], [6.33762, 0.001288, 6.342081], [7.922645, 1.590831, 7.918369], [6.351867, 0.001288, 9.497239], [7.922645, 1.596623, 11.084346], [6.351867, 3.183731, 0.004481], [7.922645, 4.7626, 1.594024], [6.342182, 3.183685, 3.186879], [7.922645, 4.758567, 4.761761], [6.336721, 3.173566, 6.342081], [7.922645, 4.758567, 7.922402], [6.342182, 3.183685, 9.497284], [7.922645, 4.7626, 11.090139], [6.33762, 6.338888, 0.004481], [7.922645, 7.915175, 1.594024], [6.336721, 6.338888, 3.17676], [7.922645, 7.919208, 4.761761], [6.332274, 6.338888, 6.342081], [7.922645, 7.919208, 7.922402], [6.336721, 6.338888, 9.507403], [7.922645, 7.915175, 11.090139], [6.351867, 9.494045, 0.004481], [7.922645, 11.081153, 1.599816], [6.342182, 9.49409, 3.186879], [7.922645, 11.086945, 4.765794], [6.336721, 9.504209, 6.342081], [7.922645, 11.086945, 7.918369], [6.342182, 9.49409, 9.497284], [7.922645, 11.081153, 11.084346], [9.442584, 0.001288, 0.004481], [11.050978, 1.61009, 1.613284], [9.493423, 0.001288, 3.186924], [11.090099, 1.588648, 4.763881], [9.507669, 0.001288, 6.342081], [11.090099, 1.588648, 7.920281], [9.493423, 0.001288, 9.497239], [11.050978, 1.61009, 11.070879], [9.493423, 3.183731, 0.004481], [11.090099, 4.760688, 1.591841], [9.503108, 3.183685, 3.186879], [11.094045, 4.756969, 4.760163], [9.508569, 3.173566, 6.342081], [11.094045, 4.756969, 7.924], [9.503108, 3.183685, 9.497284], [11.090099, 4.760688, 11.092322], [9.507669, 6.338888, 0.004481], [11.090099, 7.917088, 1.591841], [9.508569, 6.338888, 3.17676], [11.094045, 7.920807, 4.760163], [9.513016, 6.338888, 6.342081], [11.094045, 7.920807, 7.924], [9.508569, 6.338888, 9.507403], [11.090099, 7.917088, 11.092322], [9.493423, 9.494045, 0.004481], [11.050978, 11.067686, 1.613284], [9.503108, 9.49409, 3.186879], [11.090099, 11.089128, 4.763881], [9.508569, 9.504209, 6.342081], [11.090099, 11.089128, 7.920281], [9.503108, 9.49409, 9.497284], [11.050978, 11.067686, 11.070879], [1.585045, 0.001288, 0.004481]]}}, {"cell": "clean Σ3(111) tilt boundary", "k_mesh": [5, 5, 2], "energy_eV": -998118.0298213629, "stress_GPa": [[3.2011, 0.0045, -0.0], [0.0045, 3.2063, 0.0], [-0.0, 0.0, 0.6049]], "total_site_moment_bohr_magnetons": 0.0, "start_made_by": "relaxation in the learned potential PET-OMat", "start_angstrom": {"symbols": ["W", "W", "W", "W", "W", "W", "W", "W", "W", "W", "W", "W", "W", "W", "W", "W", "W", "W", "W", "W", "W", "W", "W", "W", "W", "W", "W", "W", "W", "W", "W", "W", "W", "W", "W", "W", "W", "W", "W", "W", "W", "W", "W", "W", "W", "W", "W", "W", "W", "W", "W", "W", "W", "W", "W", "W", "W", "W", "W", "W", "W", "W", "W", "W", "W", "W", "W", "W", "W", "W", "W", "W", "W", "W", "W", "W", "W", "W", "W", "W", "W", "W", "W", "W", "W", "W", "W", "W", "W", "W", "W", "W", "W", "W", "W", "W"], "cell": [[8.96272, -0.0, -0.0], [4.48136, 7.761943, -0.0], [-2.24068, 1.293657, 22.683283]], "positions": [[3.373783, 1.951391, 17.48035], [5.614534, 3.245007, 18.725477], [7.855053, 4.538757, 19.48855], [3.374066, 1.951228, 20.377689], [5.614447, 3.245057, 21.345914], [7.854928, 4.538829, 22.229298], [1.132801, 0.657908, 0.478503], [3.373283, 1.95168, 1.361887], [5.613664, 3.245509, 2.330112], [1.132676, 0.65798, 3.219251], [3.373195, 1.95173, 3.982324], [5.613946, 3.245346, 5.227451], [5.614208, 3.245195, 16.236951], [3.373164, 4.539063, 15.473301], [3.37325, 1.951699, 14.583852], [5.613972, 3.245331, 13.614098], [3.37338, 4.538938, 12.741907], [3.373524, 1.95154, 11.819066], [5.614205, 3.245197, 10.888735], [1.132989, 0.657799, 9.965894], [3.373757, 1.951406, 9.093703], [5.614479, 3.245039, 8.123949], [1.133206, 0.657674, 7.2345], [3.373521, 1.951542, 6.47085], [5.614463, 5.832362, 17.48035], [7.855214, 7.125979, 18.725477], [10.095733, 8.419729, 19.48855], [5.614745, 5.832199, 20.377689], [7.855127, 7.126029, 21.345914], [10.095608, 8.419801, 22.229298], [3.373481, 4.538879, 0.478503], [5.613963, 5.832651, 1.361887], [7.854344, 7.126481, 2.330112], [3.373356, 4.538952, 3.219251], [5.613875, 5.832702, 3.982324], [7.854626, 7.126318, 5.227451], [7.854888, 7.126167, 16.236951], [5.613844, 8.420034, 15.473301], [5.61393, 5.83267, 14.583852], [7.854652, 7.126303, 13.614098], [5.61406, 8.419909, 12.741907], [5.614204, 5.832512, 11.819066], [7.854885, 7.126169, 10.888735], [3.373669, 4.538771, 9.965894], [5.614437, 5.832377, 9.093703], [7.855159, 7.12601, 8.123949], [3.373886, 4.538646, 7.2345], [5.614201, 5.832514, 6.47085], [-1.107577, 1.951391, 17.48035], [1.133174, 3.245007, 18.725477], [3.373693, 4.538757, 19.48855], [-1.107294, 1.951228, 20.377689], [1.133087, 3.245057, 21.345914], [3.373568, 4.538829, 22.229298], [5.614161, 0.657908, 0.478503], [7.854642, 1.95168, 1.361887], [10.095024, 3.245509, 2.330112], [5.614036, 0.65798, 3.219251], [7.854555, 1.95173, 3.982324], [10.095306, 3.245346, 5.227451], [1.132848, 3.245195, 16.236951], [7.854524, 4.539063, 15.473301], [7.85461, 1.951699, 14.583852], [1.132612, 3.245331, 13.614098], [7.85474, 4.538938, 12.741907], [7.854884, 1.95154, 11.819066], [1.132845, 3.245197, 10.888735], [5.614349, 0.657799, 9.965894], [7.855117, 1.951406, 9.093703], [1.133119, 3.245039, 8.123949], [5.614566, 0.657674, 7.2345], [7.854881, 1.951542, 6.47085], [1.133103, 5.832362, 17.48035], [3.373854, 7.125979, 18.725477], [5.614373, 8.419729, 19.48855], [1.133386, 5.832199, 20.377689], [3.373767, 7.126029, 21.345914], [5.614248, 8.419801, 22.229298], [7.854841, 4.538879, 0.478503], [10.095322, 5.832651, 1.361887], [12.335704, 7.126481, 2.330112], [7.854716, 4.538952, 3.219251], [10.095235, 5.832702, 3.982324], [12.335986, 7.126318, 5.227451], [3.373528, 7.126167, 16.236951], [10.095204, 8.420034, 15.473301], [10.09529, 5.83267, 14.583852], [3.373292, 7.126303, 13.614098], [10.09542, 8.419909, 12.741907], [10.095564, 5.832512, 11.819066], [3.373525, 7.126169, 10.888735], [7.855029, 4.538771, 9.965894], [10.095797, 5.832377, 9.093703], [3.373799, 7.12601, 8.123949], [7.855245, 4.538646, 7.2345], [10.095561, 5.832514, 6.47085]]}, "relaxed_by_dft_angstrom": {"symbols": ["W", "W", "W", "W", "W", "W", "W", "W", "W", "W", "W", "W", "W", "W", "W", "W", "W", "W", "W", "W", "W", "W", "W", "W", "W", "W", "W", "W", "W", "W", "W", "W", "W", "W", "W", "W", "W", "W", "W", "W", "W", "W", "W", "W", "W", "W", "W", "W", "W", "W", "W", "W", "W", "W", "W", "W", "W", "W", "W", "W", "W", "W", "W", "W", "W", "W", "W", "W", "W", "W", "W", "W", "W", "W", "W", "W", "W", "W", "W", "W", "W", "W", "W", "W", "W", "W", "W", "W", "W", "W", "W", "W", "W", "W", "W", "W"], "cell": [[8.96272, 0.0, 0.0], [4.48136, 7.761943, 0.0], [-2.24068, 1.293657, 22.683283]], "positions": [[3.37345, 1.951583, 17.48807], [5.614173, 3.245215, 18.728719], [7.8549, 4.538845, 19.471028], [3.373553, 1.951524, 20.388191], [5.614162, 3.245222, 21.335154], [7.854886, 4.538853, 22.244527], [1.132843, 0.657884, 0.463274], [3.373567, 1.951516, 1.372647], [5.614177, 3.245213, 2.31961], [1.132829, 0.657892, 3.236773], [3.373556, 1.951522, 3.979082], [5.61428, 3.245154, 5.219731], [5.614155, 3.245226, 16.237531], [3.373458, 4.538893, 15.479676], [3.373469, 1.951572, 14.577424], [5.614112, 3.245251, 13.626086], [3.373487, 4.538876, 12.730171], [3.373558, 1.951521, 11.828872], [5.614171, 3.245217, 10.878929], [1.132883, 0.657861, 9.97763], [3.373617, 1.951486, 9.081715], [5.614261, 3.245165, 8.130377], [1.132911, 0.657844, 7.228125], [3.373575, 1.951511, 6.47027], [5.61413, 5.832555, 17.48807], [7.854853, 7.126187, 18.728719], [10.09558, 8.419817, 19.471028], [5.614233, 5.832495, 20.388191], [7.854842, 7.126193, 21.335154], [10.095566, 8.419825, 22.244527], [3.373523, 4.538855, 0.463274], [5.614247, 5.832487, 1.372647], [7.854857, 7.126185, 2.31961], [3.373509, 4.538863, 3.236773], [5.614236, 5.832494, 3.979082], [7.85496, 7.126125, 5.219731], [7.854835, 7.126198, 16.237531], [5.614138, 8.419864, 15.479676], [5.614149, 5.832544, 14.577424], [7.854792, 7.126222, 13.626086], [5.614167, 8.419848, 12.730171], [5.614238, 5.832492, 11.828872], [7.854851, 7.126188, 10.878929], [3.373563, 4.538832, 9.97763], [5.614297, 5.832458, 9.081715], [7.854941, 7.126136, 8.130377], [3.373591, 4.538816, 7.228125], [5.614255, 5.832483, 6.47027], [-1.10791, 1.951583, 17.48807], [1.132813, 3.245215, 18.728719], [3.37354, 4.538845, 19.471028], [-1.107807, 1.951524, 20.388191], [1.132802, 3.245222, 21.335154], [3.373526, 4.538853, 22.244527], [5.614203, 0.657884, 0.463274], [7.854927, 1.951516, 1.372647], [10.095537, 3.245213, 2.31961], [5.614189, 0.657892, 3.236773], [7.854916, 1.951522, 3.979082], [10.09564, 3.245154, 5.219731], [1.132795, 3.245226, 16.237531], [7.854818, 4.538893, 15.479676], [7.854829, 1.951572, 14.577424], [1.132752, 3.245251, 13.626086], [7.854847, 4.538876, 12.730171], [7.854918, 1.951521, 11.828872], [1.132811, 3.245217, 10.878929], [5.614243, 0.657861, 9.97763], [7.854977, 1.951486, 9.081715], [1.132901, 3.245165, 8.130377], [5.614271, 0.657844, 7.228125], [7.854935, 1.951511, 6.47027], [1.13277, 5.832555, 17.48807], [3.373493, 7.126187, 18.728719], [5.61422, 8.419817, 19.471028], [1.132873, 5.832495, 20.388191], [3.373482, 7.126193, 21.335154], [5.614206, 8.419825, 22.244527], [7.854883, 4.538855, 0.463274], [10.095607, 5.832487, 1.372647], [12.336217, 7.126185, 2.31961], [7.854869, 4.538863, 3.236773], [10.095596, 5.832494, 3.979082], [12.33632, 7.126125, 5.219731], [3.373475, 7.126198, 16.237531], [10.095498, 8.419864, 15.479676], [10.095509, 5.832544, 14.577424], [3.373432, 7.126222, 13.626086], [10.095527, 8.419848, 12.730171], [10.095598, 5.832492, 11.828872], [3.373491, 7.126188, 10.878929], [7.854923, 4.538832, 9.97763], [10.095657, 5.832458, 9.081715], [3.373581, 7.126136, 8.130377], [7.854951, 4.538816, 7.228125], [10.095615, 5.832483, 6.47027]]}}, {"cell": "Σ3(111) tilt boundary with one N", "site": "interstitial, 6 neighbours at 2.13–2.20 Å and the next at 3.47", "energy_from_the_grain_eV": -3.166, "k_mesh": [5, 5, 2], "energy_eV": -998504.5797055552, "stress_GPa": [[2.467, 0.2588, 0.0095], [0.2588, 2.7659, -0.0055], [0.0095, -0.0055, 0.3812]], "total_site_moment_bohr_magnetons": 0.0, "start_made_by": "relaxation in the learned potential PET-OMat", "start_angstrom": {"symbols": ["W", "W", "W", "W", "W", "W", "W", "W", "W", "W", "W", "W", "W", "W", "W", "W", "W", "W", "W", "W", "W", "W", "W", "W", "W", "W", "W", "W", "W", "W", "W", "W", "W", "W", "W", "W", "W", "W", "W", "W", "W", "W", "W", "W", "W", "W", "W", "W", "W", "W", "W", "W", "W", "W", "W", "W", "W", "W", "W", "W", "W", "W", "W", "W", "W", "W", "W", "W", "W", "W", "W", "W", "W", "W", "W", "W", "W", "W", "W", "W", "W", "W", "W", "W", "W", "W", "W", "W", "W", "W", "W", "W", "W", "W", "W", "W", "N"], "cell": [[8.96272, 0.0, 0.0], [4.48136, 7.761943, 0.0], [-2.24068, 1.293657, 22.683283]], "positions": [[3.372817, 1.954804, 17.49179], [5.6127, 3.248746, 18.732985], [7.853311, 4.542399, 19.47406], [3.371311, 1.954902, 20.389256], [5.612172, 3.249051, 21.337013], [7.853535, 4.541616, 22.244226], [1.12863, 0.662996, 0.462958], [3.374668, 1.968057, 1.37482], [5.614171, 3.247896, 2.321109], [1.138076, 0.657543, 3.241014], [3.398783, 1.925049, 3.978878], [5.657129, 3.223095, 5.225123], [5.61292, 3.248619, 16.243251], [3.372234, 4.542279, 15.487574], [3.372729, 1.955574, 14.584345], [5.612746, 3.24872, 13.632777], [3.372798, 4.541954, 12.735421], [3.37326, 1.952947, 11.836674], [5.613971, 3.248012, 10.888403], [1.12959, 0.662442, 9.986417], [3.37566, 1.966942, 9.088212], [5.613904, 3.248052, 8.139357], [1.138651, 0.657209, 7.233523], [3.398437, 1.92479, 6.479283], [5.613344, 5.835512, 17.49179], [7.854348, 7.129158, 18.731138], [10.094029, 8.423435, 19.47406], [5.612508, 5.836767, 20.389256], [7.851203, 7.130973, 21.33295], [10.094818, 8.423633, 22.244226], [3.373077, 4.541793, 0.458035], [5.602793, 5.827283, 1.37482], [7.844903, 7.134612, 2.305194], [3.373265, 4.541684, 3.315039], [5.652097, 5.827903, 3.978878], [7.84233, 7.136097, 5.224126], [7.853344, 7.129738, 16.24158], [5.612675, 8.423389, 15.4857], [5.612634, 5.835204, 14.584345], [7.85359, 7.129596, 13.633691], [5.61408, 8.422578, 12.737453], [5.615175, 5.836057, 11.836674], [7.8525, 7.130226, 10.885682], [3.373943, 4.541292, 9.992028], [5.604254, 5.826981, 9.088212], [7.846638, 7.133609, 8.154325], [3.375988, 4.540112, 7.160864], [5.652148, 5.828332, 6.479283], [-1.108908, 1.954839, 17.492124], [1.131114, 3.250061, 18.732545], [3.371287, 4.542826, 19.473575], [-1.108571, 1.954645, 20.390274], [1.131277, 3.246941, 21.336569], [3.372593, 4.542071, 22.24403], [5.615911, 0.662424, 0.461544], [7.856455, 1.953314, 1.37413], [10.101116, 3.249839, 2.320576], [5.617342, 0.665327, 3.23228], [7.875814, 1.942136, 3.982757], [10.193363, 3.246654, 5.222587], [1.131419, 3.24834, 16.242865], [7.853634, 4.541849, 15.486035], [7.85401, 1.954724, 14.584401], [1.132407, 3.248052, 13.632075], [7.85406, 4.542239, 12.738551], [7.854212, 1.954609, 11.836824], [1.132827, 3.247337, 10.888012], [5.616919, 0.662086, 9.988214], [7.857313, 1.952817, 9.089499], [1.139171, 3.250088, 8.139748], [5.617747, 0.664766, 7.242132], [7.875187, 1.942499, 6.476879], [1.13189, 5.835743, 17.491683], [3.370768, 7.129256, 18.732545], [5.612156, 8.423688, 19.470479], [1.131185, 5.83615, 20.39383], [3.373552, 7.130674, 21.336569], [5.611059, 8.424322, 22.246339], [7.854126, 4.539126, 0.461544], [10.099584, 5.832871, 1.362553], [12.337321, 7.12306, 2.320576], [7.852328, 4.536435, 3.23228], [10.011614, 5.883661, 3.944093], [12.386203, 7.044765, 5.222587], [3.372411, 7.129852, 16.242865], [10.094667, 8.423432, 15.486035], [10.095463, 5.835251, 14.585169], [3.373155, 7.12914, 13.632075], [10.094542, 8.422868, 12.738551], [10.093635, 5.836305, 11.841006], [3.373984, 7.129134, 10.888012], [7.854922, 4.538422, 9.988214], [10.100187, 5.832523, 9.101973], [3.374774, 7.122265, 8.139748], [7.853015, 4.536364, 7.242132], [10.015243, 5.881565, 6.516371], [2.530782, 5.028092, 5.229471]]}, "relaxed_by_dft_angstrom": {"symbols": ["W", "W", "W", "W", "W", "W", "W", "W", "W", "W", "W", "W", "W", "W", "W", "W", "W", "W", "W", "W", "W", "W", "W", "W", "W", "W", "W", "W", "W", "W", "W", "W", "W", "W", "W", "W", "W", "W", "W", "W", "W", "W", "W", "W", "W", "W", "W", "W", "W", "W", "W", "W", "W", "W", "W", "W", "W", "W", "W", "W", "W", "W", "W", "W", "W", "W", "W", "W", "W", "W", "W", "W", "W", "W", "W", "W", "W", "W", "W", "W", "W", "W", "W", "W", "W", "W", "W", "W", "W", "W", "W", "W", "W", "W", "W", "W", "N"], "cell": [[8.96272, 0.0, 0.0], [4.48136, 7.761943, 0.0], [-2.24068, 1.293657, 22.683283]], "positions": [[3.373445, 1.955737, 17.491484], [5.613634, 3.248207, 18.732988], [7.856917, 4.540193, 19.478685], [3.373908, 1.951374, 20.3892], [5.615776, 3.24697, 21.342198], [7.858293, 4.538394, 22.245699], [1.134237, 0.659759, 0.468875], [3.383009, 1.969779, 1.377089], [5.622794, 3.242918, 2.321766], [1.14531, 0.653366, 3.231993], [3.404352, 1.92039, 3.982894], [5.634133, 3.236372, 5.225536], [5.611921, 3.249195, 16.24322], [3.369088, 4.544096, 15.490716], [3.369653, 1.95829, 14.585255], [5.609612, 3.250529, 13.631908], [3.370061, 4.543534, 12.734839], [3.371637, 1.955385, 11.831146], [5.613837, 3.248089, 10.886882], [1.129094, 0.662728, 9.982436], [3.377557, 1.972388, 9.086017], [5.61606, 3.246806, 8.138894], [1.139489, 0.656727, 7.238642], [3.399637, 1.919935, 6.477008], [5.612851, 5.834502, 17.491484], [7.857361, 7.127419, 18.726999], [10.097743, 8.421416, 19.478685], [5.616861, 5.836283, 20.3892], [7.855433, 7.128532, 21.334805], [10.099988, 8.421124, 22.245699], [3.376255, 4.539958, 0.470078], [5.605472, 5.819198, 1.377089], [7.848926, 7.132289, 2.303314], [3.366582, 4.545543, 3.317193], [5.658916, 5.82541, 3.982894], [7.846266, 7.133825, 5.22635], [7.849977, 7.131682, 16.238762], [5.610208, 8.424813, 15.486677], [5.608744, 5.836509, 14.585255], [7.850524, 7.131366, 13.630294], [5.611342, 8.424158, 12.738727], [5.612252, 5.836244, 11.831146], [7.848901, 7.132303, 10.886191], [3.371093, 4.542938, 9.98111], [5.600487, 5.822615, 9.086017], [7.843824, 7.135235, 8.157764], [3.366001, 4.545878, 7.150784], [5.656952, 5.82972, 6.477008], [-1.110134, 1.955547, 17.487851], [1.135589, 3.250038, 18.731532], [3.374829, 4.540781, 19.478975], [-1.105762, 1.953023, 20.38677], [1.135879, 3.246535, 21.34159], [3.377175, 4.539427, 22.246324], [5.619194, 0.657029, 0.46671], [7.858188, 1.952313, 1.37861], [10.099462, 3.246198, 2.325844], [5.625042, 0.661051, 3.24277], [7.884012, 1.937404, 3.990034], [10.188092, 3.25453, 5.223048], [1.127199, 3.248596, 16.243388], [7.851789, 4.544129, 15.484857], [7.850783, 1.956588, 14.583398], [1.130213, 3.248538, 13.630038], [7.852217, 4.544465, 12.738996], [7.851955, 1.955911, 11.832731], [1.130995, 3.248732, 10.887186], [5.613813, 0.660186, 9.984031], [7.854939, 1.954189, 9.086949], [1.132893, 3.249273, 8.134382], [5.61952, 0.661714, 7.231634], [7.874808, 1.942717, 6.474175], [1.129042, 5.837387, 17.492763], [3.373025, 7.125392, 18.731532], [5.614079, 8.422578, 19.473134], [1.133413, 5.834863, 20.393151], [3.376204, 7.126892, 21.34159], [5.612899, 8.42326, 22.245303], [7.86044, 4.53898, 0.46671], [10.104819, 5.829848, 1.362539], [12.339648, 7.126313, 2.325844], [7.859881, 4.531905, 3.24277], [10.00657, 5.886573, 3.946744], [12.376746, 7.045391, 5.223048], [3.370079, 7.133378, 16.243388], [10.09177, 8.423889, 15.484857], [10.093276, 5.836513, 14.586415], [3.371637, 7.130798, 13.630038], [10.091692, 8.42335, 12.738996], [10.091468, 5.837557, 11.838083], [3.371859, 7.130022, 10.887186], [7.855015, 4.542062, 9.984031], [10.100995, 5.832057, 9.099101], [3.37234, 7.128109, 8.134382], [7.856545, 4.536355, 7.231634], [10.003205, 5.888516, 6.509615], [2.520405, 5.034083, 5.229168]]}}, {"cell": "Σ3(111) tilt boundary with one N", "site": "interstitial, with like sites only 2.81 Å apart, 6 neighbours at 2.12–2.19 Å and the next at 3.42", "energy_from_the_grain_eV": -2.558, "k_mesh": [5, 5, 2], "energy_eV": -998503.9718147077, "stress_GPa": [[2.2656, -0.3301, -0.0056], [-0.3301, 2.657, -0.0045], [-0.0056, -0.0045, 0.4675]], "total_site_moment_bohr_magnetons": 0.0, "start_made_by": "relaxation in the learned potential PET-OMat", "start_angstrom": {"symbols": ["W", "W", "W", "W", "W", "W", "W", "W", "W", "W", "W", "W", "W", "W", "W", "W", "W", "W", "W", "W", "W", "W", "W", "W", "W", "W", "W", "W", "W", "W", "W", "W", "W", "W", "W", "W", "W", "W", "W", "W", "W", "W", "W", "W", "W", "W", "W", "W", "W", "W", "W", "W", "W", "W", "W", "W", "W", "W", "W", "W", "W", "W", "W", "W", "W", "W", "W", "W", "W", "W", "W", "W", "W", "W", "W", "W", "W", "W", "W", "W", "W", "W", "W", "W", "W", "W", "W", "W", "W", "W", "W", "W", "W", "W", "W", "W", "N"], "cell": [[8.96272, 0.0, 0.0], [4.48136, 7.761943, 0.0], [-2.24068, 1.293657, 22.683283]], "positions": [[3.382328, 1.951438, 17.471521], [5.633481, 3.248371, 18.714718], [7.867594, 4.541878, 19.463739], [3.386515, 1.95508, 20.368058], [5.631703, 3.246763, 21.320212], [7.863185, 4.537236, 22.246696], [1.136971, 0.656657, 0.525828], [3.47252, 2.006038, 1.274616], [5.625765, 3.248384, 2.281595], [1.127955, 0.652629, 4.452447], [3.456691, 1.996941, 3.909531], [5.620436, 3.24727, 5.192553], [5.615773, 3.243598, 16.222979], [3.375982, 4.536944, 15.464571], [3.374739, 1.947477, 14.562812], [5.615221, 3.241931, 13.610667], [3.375677, 4.535019, 12.713995], [3.376993, 1.949176, 11.812661], [5.614397, 3.241391, 10.856418], [1.133083, 0.654264, 9.984144], [3.370501, 1.946398, 9.058222], [5.613491, 3.241894, 8.098967], [1.129446, 0.65291, 7.222853], [3.363014, 1.943463, 6.418023], [5.623507, 5.834222, 17.472539], [7.868315, 7.13205, 18.720212], [10.111595, 8.427446, 19.462441], [5.631156, 5.839604, 20.370513], [7.863695, 7.128825, 21.326206], [10.111739, 8.426295, 22.23897], [3.366683, 4.548124, 0.433051], [5.597253, 5.809542, 1.335179], [7.754671, 7.169022, 2.38105], [3.357355, 4.550099, 3.206829], [5.597483, 5.773314, 3.908099], [7.895465, 7.092448, 5.278097], [7.857056, 7.124098, 16.227839], [5.615754, 8.417109, 15.467322], [5.615905, 5.830007, 14.562971], [7.855905, 7.12328, 13.613378], [5.615206, 8.41617, 12.714005], [5.614973, 5.826026, 11.81291], [7.856712, 7.121961, 10.867518], [3.376568, 4.534545, 9.960902], [5.614146, 5.832958, 9.059112], [7.857368, 7.123324, 8.133254], [3.38253, 4.532841, 7.207787], [5.615645, 5.845432, 6.41874], [-1.09946, 1.952811, 17.474925], [1.141531, 3.247993, 18.706395], [3.388884, 4.545906, 19.447363], [-1.093839, 1.956975, 20.396796], [1.145223, 3.250175, 21.302716], [3.400992, 4.551471, 22.203712], [5.621472, 0.642991, 0.433451], [7.829512, 1.944399, 1.33605], [10.083933, 3.132198, 2.380226], [5.617585, 0.634481, 3.206914], [7.798259, 1.960676, 3.907657], [10.088956, 3.291757, 5.277293], [1.135464, 3.243743, 16.218328], [7.856, 4.536714, 15.46519], [7.856401, 1.947872, 14.56219], [1.134102, 3.241816, 13.610484], [7.854762, 4.534963, 12.714388], [7.853017, 1.949098, 11.812771], [1.133469, 3.242932, 10.866565], [5.615084, 0.657206, 9.961006], [7.857993, 1.946367, 9.058959], [1.134109, 3.243663, 8.13265], [5.61502, 0.665101, 7.207824], [7.868498, 1.943477, 6.418947], [1.140157, 5.834808, 17.471781], [3.387773, 7.138296, 18.715415], [5.624875, 8.426651, 19.464308], [1.144636, 5.838233, 20.367939], [3.38548, 7.1372, 21.320094], [5.619205, 8.423318, 22.248038], [7.874959, 4.547204, 0.452187], [10.092589, 5.826752, 1.360379], [12.355343, 7.134705, 2.34089], [7.857965, 4.537392, 3.210027], [10.075278, 5.817567, 3.950948], [12.293638, 7.098405, 5.236143], [3.375508, 7.123478, 16.224188], [10.097636, 8.417894, 15.465792], [10.096574, 5.829847, 14.563614], [3.374802, 7.123121, 13.612275], [10.096626, 8.417416, 12.714346], [10.096486, 5.829074, 11.816747], [3.372864, 7.121891, 10.866468], [7.85255, 4.533881, 9.962416], [10.096274, 5.829361, 9.072135], [3.370874, 7.121832, 8.125875], [7.845735, 4.531667, 7.21404], [10.093564, 5.828459, 6.461081], [1.990726, 1.151495, 2.518043]]}, "relaxed_by_dft_angstrom": {"symbols": ["W", "W", "W", "W", "W", "W", "W", "W", "W", "W", "W", "W", "W", "W", "W", "W", "W", "W", "W", "W", "W", "W", "W", "W", "W", "W", "W", "W", "W", "W", "W", "W", "W", "W", "W", "W", "W", "W", "W", "W", "W", "W", "W", "W", "W", "W", "W", "W", "W", "W", "W", "W", "W", "W", "W", "W", "W", "W", "W", "W", "W", "W", "W", "W", "W", "W", "W", "W", "W", "W", "W", "W", "W", "W", "W", "W", "W", "W", "W", "W", "W", "W", "W", "W", "W", "W", "W", "W", "W", "W", "W", "W", "W", "W", "W", "W", "N"], "cell": [[8.96272, 0.0, 0.0], [4.48136, 7.761943, 0.0], [-2.24068, 1.293657, 22.683283]], "positions": [[3.381189, 1.954187, 17.472044], [5.623119, 3.243678, 18.711319], [7.858776, 4.537081, 19.462965], [3.379713, 1.947585, 20.363417], [5.627747, 3.239982, 21.326797], [7.856976, 4.535825, 22.238323], [1.13983, 0.65882, 0.535471], [3.470769, 2.004423, 1.270635], [5.623745, 3.247446, 2.279361], [1.135643, 0.656474, 4.414866], [3.446008, 1.990392, 3.887864], [5.615431, 3.242706, 5.212211], [5.620941, 3.245668, 16.221285], [3.38069, 4.539366, 15.466], [3.381031, 1.951413, 14.568027], [5.620103, 3.245466, 13.609957], [3.380366, 4.539747, 12.718624], [3.382075, 1.95298, 11.811061], [5.61934, 3.245355, 10.865148], [1.139839, 0.659023, 9.975271], [3.373524, 1.948617, 9.057328], [5.616902, 3.243976, 8.114666], [1.131035, 0.654007, 7.222967], [3.377795, 1.950812, 6.399871], [5.619807, 5.832039, 17.468337], [7.863792, 7.128667, 18.716948], [10.104884, 8.421933, 19.466522], [5.624777, 5.834876, 20.364636], [7.857429, 7.124487, 21.327395], [10.105498, 8.422416, 22.233185], [3.35954, 4.543508, 0.443311], [5.591471, 5.805865, 1.339061], [7.762359, 7.165165, 2.362915], [3.355196, 4.544919, 3.209527], [5.589844, 5.756465, 3.918348], [7.872376, 7.092202, 5.26395], [7.860319, 7.125041, 16.226205], [5.619988, 8.420786, 15.471089], [5.620066, 5.832942, 14.567549], [7.860511, 7.127215, 13.61481], [5.62041, 8.420082, 12.719094], [5.62084, 5.830785, 11.813111], [7.861613, 7.127262, 10.870999], [3.38181, 4.537666, 9.961637], [5.619497, 5.839426, 9.062676], [7.862339, 7.12785, 8.129556], [3.388348, 4.534391, 7.217567], [5.620956, 5.836312, 6.425974], [-1.101924, 1.952524, 17.475327], [1.137113, 3.243903, 18.702723], [3.383326, 4.541273, 19.460121], [-1.099488, 1.953379, 20.385463], [1.138191, 3.24513, 21.307156], [3.393234, 4.546936, 22.20113], [5.614071, 0.63869, 0.44326], [7.823314, 1.940172, 1.338709], [10.085885, 3.140558, 2.362745], [5.612983, 0.634151, 3.209562], [7.779766, 1.963745, 3.91807], [10.077464, 3.272874, 5.263644], [1.140497, 3.247717, 16.216984], [7.860791, 4.538714, 15.466354], [7.860796, 1.951853, 14.568494], [1.139346, 3.245337, 13.610972], [7.860001, 4.539209, 12.71951], [7.858633, 1.953302, 11.812613], [1.139821, 3.246119, 10.870709], [5.619774, 0.661149, 9.961416], [7.866204, 1.948216, 9.063003], [1.140807, 3.246581, 8.129469], [5.62046, 0.668645, 7.218332], [7.863905, 1.951188, 6.425581], [1.141344, 5.83292, 17.472021], [3.380101, 7.13019, 18.713156], [5.617452, 8.41921, 19.463784], [1.135128, 5.834948, 20.363497], [3.378573, 7.135756, 21.327449], [5.615329, 8.418345, 22.238436], [7.872837, 4.545872, 0.456465], [10.093745, 5.828399, 1.36252], [12.344878, 7.127939, 2.331111], [7.859467, 4.538393, 3.206006], [10.067624, 5.812942, 3.959138], [12.312944, 7.110047, 5.222583], [3.379436, 7.126766, 16.223913], [10.102215, 8.421238, 15.467668], [10.101794, 5.83462, 14.567522], [3.380225, 7.127262, 13.612232], [10.102286, 8.420798, 12.719255], [10.101038, 5.833158, 11.816244], [3.379618, 7.126599, 10.870281], [7.857958, 4.537584, 9.961494], [10.101377, 5.832939, 9.075379], [3.375505, 7.124315, 8.124432], [7.851537, 4.533858, 7.227895], [10.10352, 5.834583, 6.468058], [1.972073, 1.139249, 2.502949]]}}, {"cell": "clean Σ5(310) tilt boundary", "k_mesh": [4, 3, 2], "energy_eV": -1122879.6833611936, "stress_GPa": [[5.3505, -0.0, -0.0], [-0.0, 3.3657, -0.0], [-0.0, -0.0, 0.2856]], "total_site_moment_bohr_magnetons": 0.0, "start_made_by": "relaxation in the learned potential PET-OMat", "start_angstrom": {"symbols": ["W", "W", "W", "W", "W", "W", "W", "W", "W", "W", "W", "W", "W", "W", "W", "W", "W", "W", "W", "W", "W", "W", "W", "W", "W", "W", "W", "W", "W", "W", "W", "W", "W", "W", "W", "W", "W", "W", "W", "W", "W", "W", "W", "W", "W", "W", "W", "W", "W", "W", "W", "W", "W", "W", "W", "W", "W", "W", "W", "W", "W", "W", "W", "W", "W", "W", "W", "W", "W", "W", "W", "W", "W", "W", "W", "W", "W", "W", "W", "W", "W", "W", "W", "W", "W", "W", "W", "W", "W", "W", "W", "W", "W", "W", "W", "W", "W", "W", "W", "W", "W", "W", "W", "W", "W", "W", "W", "W"], "cell": [[9.5064, 0.0, 0.0], [0.0, 10.020625, -0.0], [0.0, 0.0, 18.675206]], "positions": [[2.373036, 4.049415, 14.532093], [3.667235, 2.016267, 15.774028], [3.725442, 5.015273, 16.673245], [2.123932, 3.023642, 17.701114], [0.545757, 0.999343, 0.038928], [3.714557, 4.023416, 1.012449], [2.123932, 1.999118, 2.02547], [2.141042, 5.017799, 3.053339], [3.667235, 3.006492, 3.952556], [1.078836, 2.016267, 13.290159], [2.605029, 0.00496, 12.390942], [2.622139, 3.023642, 11.363073], [1.031514, 0.999343, 10.350052], [8.953514, 9.033728, 9.376531], [2.622139, 1.999118, 8.363511], [1.020629, 0.007487, 7.335642], [1.078836, 3.006492, 6.436425], [2.373036, 0.973344, 5.19449], [3.957436, 9.059728, 14.532093], [5.251635, 7.02658, 15.774028], [5.309842, 0.00496, 16.673245], [3.708332, 8.033954, 17.701114], [2.130157, 6.009656, 0.038928], [5.298957, 9.033728, 1.012449], [3.708332, 7.00943, 2.02547], [3.725442, 0.007487, 3.053339], [5.251635, 8.016805, 3.952556], [2.663236, 7.02658, 13.290159], [4.189429, 5.015273, 12.390942], [4.206539, 8.033954, 11.363073], [2.615914, 6.009656, 10.350052], [1.031514, 4.023416, 9.376531], [4.206539, 7.00943, 8.363511], [2.605029, 5.017799, 7.335642], [2.663236, 8.016805, 6.436425], [3.957436, 5.983657, 5.19449], [5.541836, 4.049415, 14.532093], [6.836035, 2.016267, 15.774028], [6.894242, 5.015273, 16.673245], [5.292732, 3.023642, 17.701114], [3.714557, 0.999343, 0.038928], [6.883357, 4.023416, 1.012449], [5.292732, 1.999118, 2.02547], [5.309842, 5.017799, 3.053339], [6.836035, 3.006492, 3.952556], [4.247636, 2.016267, 13.290159], [5.773829, 0.00496, 12.390942], [5.790939, 3.023642, 11.363073], [4.200314, 0.999343, 10.350052], [2.615914, 9.033728, 9.376531], [5.790939, 1.999118, 8.363511], [4.189429, 0.007487, 7.335642], [4.247636, 3.006492, 6.436425], [5.541836, 0.973344, 5.19449], [7.126236, 9.059728, 14.532093], [8.420435, 7.02658, 15.774028], [8.478642, 0.00496, 16.673245], [6.877132, 8.033954, 17.701114], [5.298957, 6.009656, 0.038928], [8.467757, 9.033728, 1.012449], [6.877132, 7.00943, 2.02547], [6.894242, 0.007487, 3.053339], [8.420435, 8.016805, 3.952556], [5.832036, 7.02658, 13.290159], [7.358229, 5.015273, 12.390942], [7.375339, 8.033954, 11.363073], [5.784714, 6.009656, 10.350052], [4.200314, 4.023416, 9.376531], [7.375339, 7.00943, 8.363511], [5.773829, 5.017799, 7.335642], [5.832036, 8.016805, 6.436425], [7.126236, 5.983657, 5.19449], [8.710636, 4.049415, 14.532093], [0.498435, 2.016267, 15.774028], [0.556642, 5.015273, 16.673245], [8.461532, 3.023642, 17.701114], [6.883357, 0.999343, 0.038928], [0.545757, 4.023416, 1.012449], [8.461532, 1.999118, 2.02547], [8.478642, 5.017799, 3.053339], [0.498435, 3.006492, 3.952556], [7.416436, 2.016267, 13.290159], [8.942629, 0.00496, 12.390942], [8.959739, 3.023642, 11.363073], [7.369114, 0.999343, 10.350052], [5.784714, 9.033728, 9.376531], [8.959739, 1.999118, 8.363511], [7.358229, 0.007487, 7.335642], [7.416436, 3.006492, 6.436425], [8.710636, 0.973344, 5.19449], [0.788636, 9.059728, 14.532093], [2.082835, 7.02658, 15.774028], [2.141042, 0.00496, 16.673245], [0.539532, 8.033954, 17.701114], [8.467757, 6.009656, 0.038928], [2.130157, 9.033728, 1.012449], [0.539532, 7.00943, 2.02547], [0.556642, 0.007487, 3.053339], [2.082835, 8.016805, 3.952556], [9.000836, 7.02658, 13.290159], [1.020629, 5.015273, 12.390942], [1.037739, 8.033954, 11.363073], [8.953514, 6.009656, 10.350052], [7.369114, 4.023416, 9.376531], [1.037739, 7.00943, 8.363511], [8.942629, 5.017799, 7.335642], [9.000836, 8.016805, 6.436425], [0.788636, 5.983657, 5.19449]]}, "relaxed_by_dft_angstrom": {"symbols": ["W", "W", "W", "W", "W", "W", "W", "W", "W", "W", "W", "W", "W", "W", "W", "W", "W", "W", "W", "W", "W", "W", "W", "W", "W", "W", "W", "W", "W", "W", "W", "W", "W", "W", "W", "W", "W", "W", "W", "W", "W", "W", "W", "W", "W", "W", "W", "W", "W", "W", "W", "W", "W", "W", "W", "W", "W", "W", "W", "W", "W", "W", "W", "W", "W", "W", "W", "W", "W", "W", "W", "W", "W", "W", "W", "W", "W", "W", "W", "W", "W", "W", "W", "W", "W", "W", "W", "W", "W", "W", "W", "W", "W", "W", "W", "W", "W", "W", "W", "W", "W", "W", "W", "W", "W", "W", "W", "W"], "cell": [[9.5064, 0.0, 0.0], [0.0, 10.020625, 0.0], [0.0, 0.0, 18.675206]], "positions": [[2.373036, 4.037517, 14.532093], [3.594431, 2.003115, 15.765223], [3.662428, 5.007804, 16.67887], [2.076861, 3.022158, 17.704202], [0.490946, 1.002311, 0.036377], [3.659746, 4.020448, 1.015001], [2.076861, 2.000601, 2.022382], [2.078028, 5.025268, 3.047714], [3.594431, 3.019645, 3.961361], [1.15164, 2.003115, 13.298964], [2.668043, -0.002508, 12.385317], [2.66921, 3.022158, 11.359985], [1.086325, 1.002311, 10.352604], [9.008325, 9.030761, 9.37398], [2.66921, 2.000601, 8.366599], [1.083643, 0.014955, 7.341267], [1.15164, 3.019645, 6.42762], [2.373036, 0.985242, 5.19449], [3.957436, 9.047829, 14.532093], [5.178831, 7.013427, 15.765223], [5.246828, -0.002508, 16.67887], [3.661261, 8.032471, 17.704202], [2.075346, 6.012623, 0.036377], [5.244146, 9.030761, 1.015001], [3.661261, 7.010914, 2.022382], [3.662428, 0.014955, 3.047714], [5.178831, 8.029957, 3.961361], [2.73604, 7.013427, 13.298964], [4.252443, 5.007804, 12.385317], [4.25361, 8.032471, 11.359985], [2.670725, 6.012623, 10.352604], [1.086325, 4.020448, 9.37398], [4.25361, 7.010914, 8.366599], [2.668043, 5.025268, 7.341267], [2.73604, 8.029957, 6.42762], [3.957436, 5.995555, 5.19449], [5.541836, 4.037517, 14.532093], [6.763231, 2.003115, 15.765223], [6.831228, 5.007804, 16.67887], [5.245661, 3.022158, 17.704202], [3.659746, 1.002311, 0.036377], [6.828546, 4.020448, 1.015001], [5.245661, 2.000601, 2.022382], [5.246828, 5.025268, 3.047714], [6.763231, 3.019645, 3.961361], [4.32044, 2.003115, 13.298964], [5.836843, -0.002508, 12.385317], [5.83801, 3.022158, 11.359985], [4.255125, 1.002311, 10.352604], [2.670725, 9.030761, 9.37398], [5.83801, 2.000601, 8.366599], [4.252443, 0.014955, 7.341267], [4.32044, 3.019645, 6.42762], [5.541836, 0.985242, 5.19449], [7.126236, 9.047829, 14.532093], [8.347631, 7.013427, 15.765223], [8.415628, -0.002508, 16.67887], [6.830061, 8.032471, 17.704202], [5.244146, 6.012623, 0.036377], [8.412946, 9.030761, 1.015001], [6.830061, 7.010914, 2.022382], [6.831228, 0.014955, 3.047714], [8.347631, 8.029957, 3.961361], [5.90484, 7.013427, 13.298964], [7.421243, 5.007804, 12.385317], [7.42241, 8.032471, 11.359985], [5.839525, 6.012623, 10.352604], [4.255125, 4.020448, 9.37398], [7.42241, 7.010914, 8.366599], [5.836843, 5.025268, 7.341267], [5.90484, 8.029957, 6.42762], [7.126236, 5.995555, 5.19449], [8.710636, 4.037517, 14.532093], [0.425631, 2.003115, 15.765223], [0.493628, 5.007804, 16.67887], [8.414461, 3.022158, 17.704202], [6.828546, 1.002311, 0.036377], [0.490946, 4.020448, 1.015001], [8.414461, 2.000601, 2.022382], [8.415628, 5.025268, 3.047714], [0.425631, 3.019645, 3.961361], [7.48924, 2.003115, 13.298964], [9.005643, -0.002508, 12.385317], [9.00681, 3.022158, 11.359985], [7.423925, 1.002311, 10.352604], [5.839525, 9.030761, 9.37398], [9.00681, 2.000601, 8.366599], [7.421243, 0.014955, 7.341267], [7.48924, 3.019645, 6.42762], [8.710636, 0.985242, 5.19449], [0.788636, 9.047829, 14.532093], [2.010031, 7.013427, 15.765223], [2.078028, -0.002508, 16.67887], [0.492461, 8.032471, 17.704202], [8.412946, 6.012623, 0.036377], [2.075346, 9.030761, 1.015001], [0.492461, 7.010914, 2.022382], [0.493628, 0.014955, 3.047714], [2.010031, 8.029957, 3.961361], [9.07364, 7.013427, 13.298964], [1.083643, 5.007804, 12.385317], [1.08481, 8.032471, 11.359985], [9.008325, 6.012623, 10.352604], [7.423925, 4.020448, 9.37398], [1.08481, 7.010914, 8.366599], [9.005643, 5.025268, 7.341267], [9.07364, 8.029957, 6.42762], [0.788636, 5.995555, 5.19449]]}}, {"cell": "Σ5(310) tilt boundary with one N", "site": "interstitial, 5 neighbours at 1.98–2.16 Å and the next at 3.23", "energy_from_the_grain_eV": -2.37, "k_mesh": [4, 3, 2], "energy_eV": -1123265.3958946874, "stress_GPa": [[4.7817, 0.0, -1.1991], [0.0, 2.8827, 0.0], [-1.1991, 0.0, -1.5268]], "total_site_moment_bohr_magnetons": 0.0, "start_made_by": "relaxation in the learned potential PET-OMat", "start_angstrom": {"symbols": ["W", "W", "W", "W", "W", "W", "W", "W", "W", "W", "W", "W", "W", "W", "W", "W", "W", "W", "W", "W", "W", "W", "W", "W", "W", "W", "W", "W", "W", "W", "W", "W", "W", "W", "W", "W", "W", "W", "W", "W", "W", "W", "W", "W", "W", "W", "W", "W", "W", "W", "W", "W", "W", "W", "W", "W", "W", "W", "W", "W", "W", "W", "W", "W", "W", "W", "W", "W", "W", "W", "W", "W", "W", "W", "W", "W", "W", "W", "W", "W", "W", "W", "W", "W", "W", "W", "W", "W", "W", "W", "W", "W", "W", "W", "W", "W", "W", "W", "W", "W", "W", "W", "W", "W", "W", "W", "W", "W", "N"], "cell": [[9.5064, 0.0, 0.0], [0.0, 10.020625, 0.0], [0.0, 0.0, 18.675206]], "positions": [[2.364014, 4.043902, 14.547846], [3.654316, 2.000425, 15.789072], [3.748368, 4.998058, 16.706506], [2.147208, 3.014679, 17.735987], [0.547491, 1.003723, 0.062324], [3.722783, 4.018281, 1.03418], [2.127029, 2.002134, 2.042299], [2.12136, 5.02483, 3.071259], [3.638717, 3.022179, 3.967818], [1.07459, 2.00609, 13.286461], [2.607127, -0.000745, 12.38718], [2.60837, 3.021237, 11.356945], [1.027172, 1.003723, 10.343133], [8.940717, 9.038031, 9.344831], [2.618607, 2.002406, 8.368934], [1.040864, 0.018851, 7.332231], [1.109129, 3.022557, 6.437827], [2.372854, 0.996305, 5.203674], [3.950359, 9.017182, 14.547705], [5.272679, 7.014139, 15.793882], [5.308502, -0.002316, 16.68202], [3.759956, 8.041783, 17.76876], [2.147813, 6.00757, 0.079946], [5.309536, 9.035946, 1.036609], [3.717018, 7.00829, 2.048209], [3.707072, 0.018517, 3.072387], [5.223286, 8.031481, 3.967586], [2.52813, 6.999775, 13.277898], [4.163393, 5.025584, 12.402173], [4.170729, 8.032524, 11.363623], [2.606208, 6.011218, 10.348516], [1.026539, 4.01797, 9.367667], [4.198627, 7.010606, 8.368734], [2.624282, 5.026393, 7.341292], [2.694705, 8.030782, 6.438995], [3.957512, 6.000922, 5.203573], [5.540532, 4.048387, 14.540331], [6.82448, 2.010264, 15.777199], [6.917671, 5.025584, 16.678489], [5.312912, 3.017726, 17.716688], [3.725372, 1.004237, 0.061643], [6.886986, 4.020607, 1.025076], [5.297643, 2.00203, 2.036335], [5.290632, 5.025954, 3.065264], [6.805637, 3.022608, 3.963926], [4.256584, 2.010264, 13.303464], [5.772561, -0.002316, 12.398642], [5.768152, 3.017726, 11.363974], [4.194421, 1.00282, 10.3561], [2.619566, 9.037402, 9.361259], [5.78342, 2.00203, 8.369121], [4.208464, 0.019556, 7.337484], [4.275427, 3.022608, 6.441531], [5.540532, 0.996738, 5.202728], [7.130705, 9.017182, 14.532957], [8.552934, 6.999775, 15.802765], [8.473937, -0.000745, 16.693482], [6.910335, 8.032524, 17.717039], [5.316735, 6.008734, 0.05635], [8.461497, 9.037402, 1.044198], [6.882437, 7.010606, 2.036722], [6.8726, 0.019556, 3.067972], [8.386359, 8.030782, 3.966462], [5.808385, 7.014139, 13.286781], [7.332696, 4.998058, 12.374156], [7.321108, 8.041783, 11.311903], [5.764328, 6.008734, 10.349107], [4.194077, 4.020607, 9.380381], [7.364046, 7.00829, 8.357247], [5.790432, 5.025954, 7.340193], [5.857778, 8.031481, 6.437871], [7.123552, 6.000922, 5.201883], [8.71705, 4.043902, 14.532816], [0.500074, 2.00609, 15.794202], [0.580571, 4.968421, 16.729689], [8.472694, 3.021237, 17.723717], [6.886642, 1.00282, 0.049357], [0.548124, 4.01797, 1.03779], [8.462457, 2.002406, 2.036522], [8.456782, 5.026393, 3.064164], [0.465535, 3.022557, 3.96763], [7.426748, 2.000425, 13.291591], [8.934037, -0.005616, 12.34807], [8.933856, 3.014679, 11.344675], [7.355691, 1.004237, 10.343814], [5.771527, 9.035946, 9.368848], [8.954035, 2.002134, 8.363157], [7.373992, 0.018517, 7.333069], [7.442347, 3.022179, 6.437639], [8.70821, 0.996305, 5.201782], [0.787332, 9.302411, 14.540331], [2.139957, 7.015728, 15.906221], [2.147027, -0.005616, 16.732592], [0.567014, 8.042848, 17.794097], [8.474855, 6.011218, 0.056941], [2.140346, 9.038031, 1.060626], [0.542831, 7.008008, 2.048326], [0.5338, 0.018851, 3.073225], [2.051051, 8.031684, 3.972575], [8.941107, 7.015728, 13.174442], [0.994093, 4.968421, 12.350973], [1.00765, 8.042848, 11.286565], [8.93325, 6.00757, 10.325511], [7.358279, 4.018281, 9.371277], [1.031833, 7.008008, 8.35713], [8.959704, 5.02483, 7.334197], [9.030013, 8.031684, 6.432882], [0.787332, 6.001332, 5.202728], [0.787332, 7.285126, 14.540331]]}, "relaxed_by_dft_angstrom": {"symbols": ["W", "W", "W", "W", "W", "W", "W", "W", "W", "W", "W", "W", "W", "W", "W", "W", "W", "W", "W", "W", "W", "W", "W", "W", "W", "W", "W", "W", "W", "W", "W", "W", "W", "W", "W", "W", "W", "W", "W", "W", "W", "W", "W", "W", "W", "W", "W", "W", "W", "W", "W", "W", "W", "W", "W", "W", "W", "W", "W", "W", "W", "W", "W", "W", "W", "W", "W", "W", "W", "W", "W", "W", "W", "W", "W", "W", "W", "W", "W", "W", "W", "W", "W", "W", "W", "W", "W", "W", "W", "W", "W", "W", "W", "W", "W", "W", "W", "W", "W", "W", "W", "W", "W", "W", "W", "W", "W", "W", "N"], "cell": [[9.5064, 0.0, 0.0], [0.0, 10.020625, 0.0], [0.0, 0.0, 18.675206]], "positions": [[2.36085, 4.053392, 14.55673], [3.629089, 1.990781, 15.781871], [3.741525, 4.991051, 16.709123], [2.13406, 3.015997, 17.735883], [0.534048, 1.004563, 0.063476], [3.709007, 4.017617, 1.036904], [2.112603, 2.001119, 2.044107], [2.108964, 5.02418, 3.074971], [3.620273, 3.019274, 3.972157], [1.091181, 2.003611, 13.289136], [2.618751, -0.003707, 12.389608], [2.623334, 3.021778, 11.359945], [1.040616, 1.004563, 10.34198], [8.955792, 9.036501, 9.343883], [2.63352, 2.001328, 8.368921], [1.053899, 0.018483, 7.334682], [1.128466, 3.020187, 6.433551], [2.372247, 0.987241, 5.202647], [3.94706, 9.022771, 14.550711], [5.254984, 7.01422, 15.794146], [5.297244, -0.004066, 16.677914], [3.749693, 8.044502, 17.771095], [2.139202, 6.007313, 0.086503], [5.295729, 9.035811, 1.036149], [3.70347, 7.008225, 2.051716], [3.696008, 0.018166, 3.07239], [5.208142, 8.031333, 3.968089], [2.51376, 6.987959, 13.284484], [4.165508, 5.028882, 12.410997], [4.183378, 8.031526, 11.370554], [2.617634, 6.011421, 10.347576], [1.039746, 4.017328, 9.364304], [4.214441, 7.010625, 8.369137], [2.63626, 5.026463, 7.340607], [2.712117, 8.030533, 6.436677], [3.960002, 5.999148, 5.205802], [5.540532, 4.045597, 14.540331], [6.807289, 2.00918, 15.779591], [6.915556, 5.028882, 16.669666], [5.296463, 3.016562, 17.712317], [3.714647, 1.005749, 0.065226], [6.873665, 4.022661, 1.024032], [5.283721, 2.003866, 2.038033], [5.278152, 5.025135, 3.068072], [6.790359, 3.020514, 3.965106], [4.273774, 2.00918, 13.301072], [5.783819, -0.004066, 12.402749], [5.7846, 3.016562, 11.368345], [4.206563, 1.005097, 10.354304], [2.631451, 9.035953, 9.367048], [5.797342, 2.003866, 8.367423], [4.22085, 0.018792, 7.339193], [4.290705, 3.020514, 6.440351], [5.540532, 0.99537, 5.202728], [7.134003, 9.022771, 14.529952], [8.567303, 6.987959, 15.796179], [8.462313, -0.003707, 16.691054], [6.897686, 8.031526, 17.710108], [5.307826, 6.005668, 0.058013], [8.449613, 9.035953, 1.038408], [6.866623, 7.010625, 2.03632], [6.860214, 0.018792, 3.066263], [8.368947, 8.030533, 3.96878], [5.82608, 7.01422, 13.286516], [7.339538, 4.991051, 12.37154], [7.33137, 8.044502, 11.309568], [5.773238, 6.005668, 10.347444], [4.207399, 4.022661, 9.381425], [7.377594, 7.008225, 8.353741], [5.802912, 5.025135, 7.337384], [5.872922, 8.031333, 6.437367], [7.121062, 5.999148, 5.199655], [8.720214, 4.053392, 14.523932], [0.483483, 2.003611, 15.791527], [0.580518, 4.969537, 16.735228], [8.457729, 3.021778, 17.720717], [6.874501, 1.005097, 0.051153], [0.534918, 4.017328, 1.041153], [8.447543, 2.001328, 2.036535], [8.444804, 5.026463, 3.06485], [0.446197, 3.020187, 3.971906], [7.451975, 1.990781, 13.298792], [8.937086, -0.006922, 12.331497], [8.947004, 3.015997, 11.34478], [7.366417, 1.005749, 10.34023], [5.785335, 9.035811, 9.369307], [8.968461, 2.001119, 8.36135], [7.385055, 0.018166, 7.333067], [7.46079, 3.019274, 6.4333], [8.708817, 0.987241, 5.20281], [0.787332, 9.334846, 14.540331], [2.158119, 7.015858, 15.931092], [2.143978, -0.006922, 16.749166], [0.553352, 8.044484, 17.78637], [8.463429, 6.011421, 0.05788], [2.125272, 9.036501, 1.061573], [0.527604, 7.008384, 2.048574], [0.520764, 0.018483, 3.070775], [2.03274, 8.030816, 3.976086], [8.922945, 7.015858, 13.14957], [0.994146, 4.969537, 12.345435], [1.021312, 8.044484, 11.294292], [8.941862, 6.007313, 10.318954], [7.372057, 4.017617, 9.368553], [1.047059, 7.008384, 8.356882], [8.9721, 5.02418, 7.330486], [9.048324, 8.030816, 6.429371], [0.787332, 6.002493, 5.202728], [0.787332, 7.330557, 14.540331]]}}, {"cell": "Σ5(310) tilt boundary with one N", "site": "interstitial, 8 neighbours at 2.15–2.83 Å and the next at 3.61", "energy_from_the_grain_eV": -2.274, "k_mesh": [4, 3, 2], "energy_eV": -1123265.3398488, "stress_GPa": [[5.2452, 0.0, -0.0115], [0.0, 3.0541, 0.0], [-0.0115, 0.0, -0.1229]], "total_site_moment_bohr_magnetons": 0.0, "start_made_by": "relaxation in the learned potential PET-OMat", "start_angstrom": {"symbols": ["W", "W", "W", "W", "W", "W", "W", "W", "W", "W", "W", "W", "W", "W", "W", "W", "W", "W", "W", "W", "W", "W", "W", "W", "W", "W", "W", "W", "W", "W", "W", "W", "W", "W", "W", "W", "W", "W", "W", "W", "W", "W", "W", "W", "W", "W", "W", "W", "W", "W", "W", "W", "W", "W", "W", "W", "W", "W", "W", "W", "W", "W", "W", "W", "W", "W", "W", "W", "W", "W", "W", "W", "W", "W", "W", "W", "W", "W", "W", "W", "W", "W", "W", "W", "W", "W", "W", "W", "W", "W", "W", "W", "W", "W", "W", "W", "W", "W", "W", "W", "W", "W", "W", "W", "W", "W", "W", "W", "N"], "cell": [[9.5064, 0.0, 0.0], [0.0, 10.020625, 0.0], [0.0, 0.0, 18.675206]], "positions": [[2.3745, 4.042045, 14.537475], [3.597052, 2.007257, 15.769534], [3.665461, 5.011991, 16.682658], [2.080152, 3.02555, 17.70773], [0.49507, 1.007546, 0.033106], [3.663429, 4.025759, 1.015933], [2.080603, 2.006831, 2.026077], [2.08547, 5.032543, 3.043623], [3.606937, 3.030738, 3.960271], [1.151757, 2.007785, 13.306752], [2.667203, 0.001091, 12.393613], [2.668706, 3.025456, 11.368907], [1.084918, 1.007546, 10.366801], [9.003905, 9.029871, 9.377861], [2.672923, 2.00371, 8.379317], [1.083013, 0.03639, 7.389983], [1.159032, 3.019607, 6.436527], [2.411457, 0.937754, 5.209826], [3.958771, 9.052317, 14.537874], [5.181149, 7.017673, 15.769678], [5.24968, 0.001523, 16.681643], [3.664591, 8.036832, 17.707006], [2.078846, 6.016446, 0.036912], [5.25017, 9.032461, 1.013266], [3.66241, 7.017996, 2.028349], [3.676708, 0.025471, 3.038115], [5.173891, 8.034215, 3.963342], [2.735679, 7.017548, 13.306302], [4.251902, 5.011117, 12.39501], [4.254408, 8.034446, 11.369288], [2.672949, 6.014413, 10.365309], [1.085798, 4.022255, 9.383182], [4.255777, 7.014117, 8.375167], [2.667644, 5.019475, 7.353459], [2.757074, 7.990794, 6.463034], [3.95834, 5.997863, 5.195662], [5.543194, 4.04055, 14.537556], [6.766038, 2.006343, 15.769903], [6.834487, 5.011117, 16.680103], [5.248695, 3.02598, 17.706634], [3.663268, 1.007096, 0.038325], [6.830947, 4.02609, 1.01508], [5.251577, 2.007241, 2.02398], [5.249707, 5.029505, 3.04751], [6.766404, 3.02542, 3.966931], [4.320351, 2.006343, 13.305211], [5.836709, 0.001523, 12.39347], [5.837694, 3.02598, 11.368479], [4.254571, 1.005312, 10.360964], [2.666768, 9.034516, 9.387095], [5.834812, 2.007241, 8.375926], [4.246961, 0.014381, 7.346621], [4.319985, 3.02542, 6.432977], [5.543194, 0.993717, 5.199953], [7.127618, 9.052317, 14.537239], [8.35071, 7.017548, 15.768812], [8.419186, 0.001091, 16.6815], [6.831981, 8.034446, 17.705825], [5.242497, 6.014377, 0.035665], [8.419619, 9.034516, 1.012813], [6.830612, 7.014117, 2.02474], [6.839428, 0.014381, 3.053286], [8.329315, 7.990794, 3.936874], [5.90524, 7.017673, 13.305435], [7.420927, 5.011991, 12.392454], [7.421798, 8.036832, 11.368107], [5.843891, 6.014377, 10.364242], [4.255441, 4.02609, 9.384827], [7.423979, 7.017996, 8.371558], [5.836682, 5.029505, 7.352396], [5.912497, 8.034215, 6.436565], [7.128049, 5.997863, 5.204244], [8.711888, 4.042045, 14.537638], [0.428232, 2.007785, 15.768361], [0.497161, 5.011469, 16.682125], [8.417682, 3.025456, 17.706206], [6.831817, 1.005312, 0.038944], [0.49419, 4.022255, 1.016726], [8.413466, 2.00371, 2.02059], [8.418745, 5.019475, 3.046448], [0.420957, 3.019607, 3.963381], [7.489336, 2.007257, 13.30558], [9.005161, 0.001048, 12.390855], [9.006237, 3.02555, 11.367383], [7.423119, 1.007096, 10.361583], [5.836218, 9.032461, 9.386642], [9.005786, 2.006831, 8.37383], [7.409681, 0.025471, 7.361792], [7.479452, 3.030738, 6.439636], [8.674931, 0.937754, 5.190081], [0.789994, 9.052944, 14.537556], [2.012457, 7.017914, 15.769178], [2.081228, 0.001048, 16.684257], [0.496039, 8.035891, 17.707865], [8.413439, 6.014413, 0.034599], [2.082482, 9.029871, 1.022047], [0.497437, 7.012102, 2.023126], [0.496976, 0.03639, 3.009924], [1.978261, 8.031509, 4.00414], [9.073932, 7.017914, 13.305936], [1.082828, 5.011469, 12.392988], [1.08395, 8.035891, 11.367248], [9.007542, 6.016446, 10.362995], [7.422958, 4.025759, 9.383974], [1.082552, 7.012102, 8.376781], [9.000918, 5.032543, 7.356284], [9.108128, 8.031509, 6.395768], [0.789994, 5.910601, 5.199953], [0.789994, 9.51842, 5.199953]]}, "relaxed_by_dft_angstrom": {"symbols": ["W", "W", "W", "W", "W", "W", "W", "W", "W", "W", "W", "W", "W", "W", "W", "W", "W", "W", "W", "W", "W", "W", "W", "W", "W", "W", "W", "W", "W", "W", "W", "W", "W", "W", "W", "W", "W", "W", "W", "W", "W", "W", "W", "W", "W", "W", "W", "W", "W", "W", "W", "W", "W", "W", "W", "W", "W", "W", "W", "W", "W", "W", "W", "W", "W", "W", "W", "W", "W", "W", "W", "W", "W", "W", "W", "W", "W", "W", "W", "W", "W", "W", "W", "W", "W", "W", "W", "W", "W", "W", "W", "W", "W", "W", "W", "W", "W", "W", "W", "W", "W", "W", "W", "W", "W", "W", "W", "W", "N"], "cell": [[9.5064, 0.0, 0.0], [0.0, 10.020625, 0.0], [0.0, 0.0, 18.675206]], "positions": [[2.372367, 4.044517, 14.537029], [3.587365, 2.007529, 15.766627], [3.660398, 5.010523, 16.684324], [2.073701, 3.024209, 17.709705], [0.49016, 1.006808, 0.032652], [3.659799, 4.026186, 1.016433], [2.070053, 2.004604, 2.035869], [2.080897, 5.035881, 3.048553], [3.596236, 3.031297, 3.958597], [1.160355, 2.007725, 13.30724], [2.672559, -0.000916, 12.391957], [2.675521, 3.024956, 11.36884], [1.089828, 1.006808, 10.367255], [9.008286, 9.028364, 9.376658], [2.680354, 2.004903, 8.377873], [1.085286, 0.038517, 7.401016], [1.159893, 3.018521, 6.43794], [2.417851, 0.932705, 5.233012], [3.957248, 9.054458, 14.538702], [5.170707, 7.018607, 15.767853], [5.244786, 0.000704, 16.6811], [3.658264, 8.036443, 17.704387], [2.072553, 6.016284, 0.037458], [5.244291, 9.032767, 1.013884], [3.658997, 7.013227, 2.027562], [3.672621, 0.026628, 3.033678], [5.151591, 8.027897, 3.97133], [2.743303, 7.016622, 13.306946], [4.25752, 5.009712, 12.395417], [4.263076, 8.032359, 11.370656], [2.678038, 6.014668, 10.363481], [1.091007, 4.0228, 9.383111], [4.264142, 7.013437, 8.373411], [2.668939, 5.017967, 7.352658], [2.769098, 7.981319, 6.474504], [3.953745, 5.984259, 5.189292], [5.543194, 4.036027, 14.537557], [6.760029, 2.005027, 15.77009], [6.828868, 5.009712, 16.679696], [5.243287, 3.024489, 17.706256], [3.656954, 1.006417, 0.036174], [6.825015, 4.027817, 1.016324], [5.24328, 2.008647, 2.026295], [5.246505, 5.027752, 3.04956], [6.764889, 3.02229, 3.969087], [4.326359, 2.005027, 13.305023], [5.841602, 0.000704, 12.394013], [5.843102, 3.024489, 11.368857], [4.260714, 1.004987, 10.360778], [2.673435, 9.0353, 9.38972], [5.843108, 2.008647, 8.373612], [4.248753, 0.016171, 7.345007], [4.3215, 3.02229, 6.43082], [5.543194, 0.98358, 5.199954], [7.129141, 9.054458, 14.536411], [8.343086, 7.016622, 15.768167], [8.413829, -0.000916, 16.683156], [6.823313, 8.032359, 17.704457], [5.236458, 6.014489, 0.033699], [8.412954, 9.0353, 1.010187], [6.822247, 7.013437, 2.026496], [6.837635, 0.016171, 3.0549], [8.317291, 7.981319, 3.925403], [5.915682, 7.018607, 13.30726], [7.42599, 5.010523, 12.390789], [7.428124, 8.036443, 11.370726], [5.84993, 6.014489, 10.366209], [4.261374, 4.027817, 9.383583], [7.427391, 7.013227, 8.372345], [5.839884, 5.027752, 7.350347], [5.934798, 8.027897, 6.428577], [7.132644, 5.984259, 5.210615], [8.714021, 4.044517, 14.538084], [0.419633, 2.007725, 15.767873], [0.491777, 5.010106, 16.683753], [8.410867, 3.024956, 17.706273], [6.825674, 1.004987, 0.039129], [0.488981, 4.0228, 1.016796], [8.406034, 2.004903, 2.022034], [8.41745, 5.017967, 3.047249], [0.420096, 3.018521, 3.961967], [7.499023, 2.007529, 13.308487], [9.010196, -0.000745, 12.390918], [9.012688, 3.024209, 11.365408], [7.429434, 1.006417, 10.363733], [5.842098, 9.032767, 9.386023], [9.016336, 2.004604, 8.364038], [7.413767, 0.026628, 7.366229], [7.490153, 3.031297, 6.44131], [8.668538, 0.932705, 5.166895], [0.789994, 9.054016, 14.537557], [2.004535, 7.01672, 15.765931], [2.076193, -0.000745, 16.684196], [0.490752, 8.034096, 17.707315], [8.408351, 6.014668, 0.036426], [2.078102, 9.028364, 1.023249], [0.498947, 7.013213, 2.024731], [0.494702, 0.038517, 2.998891], [1.988282, 8.05443, 4.019512], [9.081854, 7.01672, 13.309182], [1.088211, 5.010106, 12.39136], [1.089237, 8.034096, 11.367798], [9.013835, 6.016284, 10.362449], [7.42659, 4.026186, 9.383474], [1.081041, 7.013213, 8.375177], [9.005492, 5.035881, 7.351354], [9.098106, 8.05443, 6.380395], [0.789994, 5.943659, 5.199954], [0.789994, 9.553725, 5.199954]]}}, {"cell": "Σ5(310) tilt boundary with one N", "site": "interstitial, 6 neighbours at 1.95–2.40 Å and the next at 3.56", "energy_from_the_grain_eV": -1.922, "k_mesh": [4, 3, 2], "energy_eV": -1123264.9799938863, "stress_GPa": [[3.6891, 0.0, -0.3634], [0.0, 3.121, 0.0], [-0.3634, 0.0, -0.567]], "total_site_moment_bohr_magnetons": 0.0, "start_made_by": "relaxation in the learned potential PET-OMat", "start_angstrom": {"symbols": ["W", "W", "W", "W", "W", "W", "W", "W", "W", "W", "W", "W", "W", "W", "W", "W", "W", "W", "W", "W", "W", "W", "W", "W", "W", "W", "W", "W", "W", "W", "W", "W", "W", "W", "W", "W", "W", "W", "W", "W", "W", "W", "W", "W", "W", "W", "W", "W", "W", "W", "W", "W", "W", "W", "W", "W", "W", "W", "W", "W", "W", "W", "W", "W", "W", "W", "W", "W", "W", "W", "W", "W", "W", "W", "W", "W", "W", "W", "W", "W", "W", "W", "W", "W", "W", "W", "W", "W", "W", "W", "W", "W", "W", "W", "W", "W", "W", "W", "W", "W", "W", "W", "W", "W", "W", "W", "W", "W", "N"], "cell": [[9.5064, 0.0, 0.0], [0.0, 10.020625, 0.0], [0.0, 0.0, 18.675206]], "positions": [[2.716627, 4.160296, 14.505188], [3.645238, 1.981036, 15.800796], [3.707405, 5.005016, 16.75565], [2.103127, 3.00503, 17.72558], [0.506128, 0.994619, 0.037803], [3.674657, 4.011615, 1.046701], [2.087186, 1.991605, 2.03061], [2.087369, 5.018492, 3.060992], [3.601933, 3.010724, 3.97043], [1.147611, 2.0362, 13.286863], [2.650517, 0.006969, 12.403332], [2.671862, 3.013768, 11.354756], [1.07386, 0.994619, 10.362104], [8.997742, 9.023102, 9.379227], [2.657253, 1.991855, 8.370267], [1.075596, 0.008841, 7.347836], [1.144696, 3.011628, 6.433936], [2.372572, 0.977212, 5.200675], [3.962968, 9.038237, 14.534358], [5.205007, 7.012814, 15.781132], [5.263539, -0.014597, 16.689867], [3.681479, 8.026628, 17.722457], [2.08428, 6.003609, 0.053622], [5.260698, 9.024968, 1.026527], [3.672662, 7.006453, 2.039478], [3.672074, 0.008269, 3.057982], [5.190576, 8.027067, 3.96711], [2.704136, 7.00668, 13.298219], [4.260693, 5.017966, 12.334658], [4.235048, 8.025763, 11.357199], [2.646983, 6.004443, 10.35524], [1.074219, 4.011397, 9.380921], [4.238642, 7.007401, 8.361088], [2.657141, 5.019426, 7.341622], [2.724643, 8.027082, 6.434242], [3.956227, 5.995908, 5.201125], [5.543195, 4.113741, 14.537556], [6.753515, 1.996104, 15.77264], [6.825696, 5.017966, 16.740455], [5.264301, 3.006698, 17.736651], [3.674097, 0.988339, 0.053854], [6.845467, 4.013905, 1.042332], [5.25848, 1.990295, 2.037034], [5.259077, 5.018369, 3.068293], [6.774807, 3.011131, 3.969001], [4.332874, 1.996104, 13.302473], [5.82285, -0.014597, 12.385246], [5.822088, 3.006698, 11.338462], [4.239589, 0.991219, 10.353248], [2.655837, 9.023428, 9.382699], [5.827909, 1.990295, 8.362872], [4.242269, 0.009037, 7.344541], [4.311582, 3.011131, 6.430906], [5.543195, 0.97772, 5.199953], [7.123421, 9.038237, 14.540755], [8.382253, 7.00668, 15.776894], [8.435872, 0.006969, 16.67178], [6.851341, 8.025763, 17.717913], [5.265219, 6.015514, 0.079335], [8.430551, 9.023428, 1.017208], [6.847747, 7.007401, 2.038819], [6.84412, 0.009037, 3.055366], [8.361746, 8.027082, 3.965666], [5.881382, 7.012814, 13.293981], [7.378984, 5.005016, 12.319462], [7.404911, 8.026628, 11.352655], [5.821169, 6.015514, 10.320573], [4.240921, 4.013905, 9.357576], [7.413727, 7.006453, 8.360429], [5.827313, 5.018369, 7.331614], [5.895813, 8.027067, 6.432797], [7.130162, 5.995908, 5.198782], [8.369762, 4.160296, 14.569925], [0.432378, 2.0362, 15.78825], [0.526562, 4.974721, 16.667479], [8.414527, 3.013768, 17.720356], [6.846799, 0.991219, 0.046659], [0.50577, 4.011397, 1.018986], [8.429136, 1.991855, 2.029639], [8.429249, 5.019426, 3.058284], [0.435294, 3.011628, 3.965971], [7.441151, 1.981036, 13.274318], [8.997592, -0.004655, 12.398561], [8.983262, 3.00503, 11.349532], [7.412292, 0.988339, 10.346054], [5.82569, 9.024968, 9.373381], [8.999203, 1.991605, 8.369296], [7.414315, 0.008269, 7.341924], [7.484456, 3.010724, 6.429478], [8.713817, 0.977212, 5.199231], [0.789995, 9.011616, 14.537556], [2.060077, 7.004856, 15.785322], [2.088797, -0.004655, 16.676552], [0.514448, 8.024017, 17.709003], [8.439405, 6.004443, 0.044667], [2.088646, 9.023102, 1.020681], [0.506709, 7.004362, 2.031373], [0.504393, 0.008841, 3.05207], [2.01914, 8.026053, 3.966901], [9.026312, 7.004856, 13.289791], [1.053427, 4.974721, 12.407634], [1.065541, 8.024017, 11.366109], [9.002108, 6.003609, 10.346286], [7.411731, 4.011615, 9.353206], [1.07328, 7.004362, 8.368534], [8.999021, 5.018492, 7.338914], [9.067249, 8.026053, 6.433006], [0.789995, 5.992805, 5.199953], [0.789995, 3.943162, 14.537556]]}, "relaxed_by_dft_angstrom": {"symbols": ["W", "W", "W", "W", "W", "W", "W", "W", "W", "W", "W", "W", "W", "W", "W", "W", "W", "W", "W", "W", "W", "W", "W", "W", "W", "W", "W", "W", "W", "W", "W", "W", "W", "W", "W", "W", "W", "W", "W", "W", "W", "W", "W", "W", "W", "W", "W", "W", "W", "W", "W", "W", "W", "W", "W", "W", "W", "W", "W", "W", "W", "W", "W", "W", "W", "W", "W", "W", "W", "W", "W", "W", "W", "W", "W", "W", "W", "W", "W", "W", "W", "W", "W", "W", "W", "W", "W", "W", "W", "W", "W", "W", "W", "W", "W", "W", "W", "W", "W", "W", "W", "W", "W", "W", "W", "W", "W", "W", "N"], "cell": [[9.5064, 0.0, 0.0], [0.0, 10.020625, 0.0], [0.0, 0.0, 18.675206]], "positions": [[2.725579, 4.135112, 14.477756], [3.654003, 1.983573, 15.80269], [3.696601, 5.001771, 16.750435], [2.098782, 3.007008, 17.725738], [0.503816, 0.993226, 0.040051], [3.670847, 4.010988, 1.044336], [2.082377, 1.992933, 2.030723], [2.081467, 5.020491, 3.060881], [3.592992, 3.010494, 3.972592], [1.139885, 2.028589, 13.285034], [2.648816, 0.005334, 12.409699], [2.672221, 3.017004, 11.354882], [1.076173, 0.993226, 10.359856], [9.003829, 9.024305, 9.380298], [2.663584, 1.994094, 8.369344], [1.079436, 0.011098, 7.349489], [1.152024, 3.010443, 6.432319], [2.372786, 0.972995, 5.199941], [3.965255, 9.030849, 14.527625], [5.199842, 7.003063, 15.7802], [5.264807, -0.013889, 16.683277], [3.675318, 8.026748, 17.719566], [2.078817, 6.003922, 0.05035], [5.255568, 9.023071, 1.022395], [3.668241, 7.007255, 2.039555], [3.66924, 0.010197, 3.058175], [5.183541, 8.026004, 3.96793], [2.704076, 7.008514, 13.295665], [4.252051, 5.019801, 12.336573], [4.241625, 8.027512, 11.355561], [2.650657, 6.008259, 10.349875], [1.07719, 4.012052, 9.378022], [4.246296, 7.007237, 8.358192], [2.663475, 5.020061, 7.340009], [2.732178, 8.028521, 6.43222], [3.954113, 5.993892, 5.201958], [5.543194, 4.114358, 14.537556], [6.770856, 1.991203, 15.778872], [6.834338, 5.019801, 16.73854], [5.263458, 3.00794, 17.733779], [3.674146, 0.987337, 0.052723], [6.841926, 4.015324, 1.039728], [5.253311, 1.991576, 2.038005], [5.251855, 5.019209, 3.065959], [6.764892, 3.012114, 3.970658], [4.315533, 1.991203, 13.296241], [5.821582, -0.013889, 12.391835], [5.822931, 3.00794, 11.341334], [4.242275, 0.991527, 10.3534], [2.662208, 9.025129, 9.382592], [5.833077, 1.991576, 8.361902], [4.248166, 0.010508, 7.344571], [4.321497, 3.012114, 6.429249], [5.543194, 0.978795, 5.199953], [7.121134, 9.030849, 14.547487], [8.382313, 7.008514, 15.779448], [8.437573, 0.005334, 16.665414], [6.844764, 8.027512, 17.719551], [5.258296, 6.014257, 0.075345], [8.424181, 9.025129, 1.017315], [6.840093, 7.007237, 2.041715], [6.838223, 0.010508, 3.055336], [8.354211, 8.028521, 3.967687], [5.886547, 7.003063, 13.294913], [7.389788, 5.001771, 12.324677], [7.411071, 8.026748, 11.355546], [5.828093, 6.014257, 10.324561], [4.244463, 4.015324, 9.360179], [7.418148, 7.007255, 8.360352], [5.834534, 5.019209, 7.333948], [5.902848, 8.026004, 6.431977], [7.132276, 5.993892, 5.197949], [8.36081, 4.135112, 14.597357], [0.440104, 2.028589, 15.790079], [0.52381, 4.985203, 16.680451], [8.414168, 3.017004, 17.720231], [6.844114, 0.991527, 0.046507], [0.502799, 4.012052, 1.021885], [8.422805, 1.994094, 2.030563], [8.422914, 5.020061, 3.059898], [0.427965, 3.010443, 3.967588], [7.432386, 1.983573, 13.272423], [8.993321, -0.001298, 12.401983], [8.987606, 3.007008, 11.349375], [7.412243, 0.987337, 10.347184], [5.830821, 9.023071, 9.377512], [9.004011, 1.992933, 8.369184], [7.417149, 0.010197, 7.341732], [7.493397, 3.010494, 6.427315], [8.713603, 0.972995, 5.199966], [0.789994, 9.024186, 14.537556], [2.05001, 7.015936, 15.777785], [2.093068, -0.001298, 16.673129], [0.510575, 8.028988, 17.706505], [8.435732, 6.008259, 0.050032], [2.08256, 9.024305, 1.019609], [0.500521, 7.005746, 2.031197], [0.500553, 0.011098, 3.050418], [2.011816, 8.027312, 3.966453], [9.036379, 7.015936, 13.297328], [1.056179, 4.985203, 12.394661], [1.069414, 8.028988, 11.368607], [9.007572, 6.003922, 10.349557], [7.415542, 4.010988, 9.355571], [1.079468, 7.005746, 8.368709], [9.004922, 5.020491, 7.339026], [9.074573, 8.027312, 6.433454], [0.789994, 5.991213, 5.199953], [0.789994, 3.931247, 14.537556]]}}, {"cell": "clean Σ5(210) tilt boundary", "k_mesh": [4, 5, 2], "energy_eV": -873348.3189772194, "stress_GPa": [[3.3706, -0.0, -0.0], [-0.0, 5.5311, -0.2072], [-0.0, -0.2072, -0.4242]], "total_site_moment_bohr_magnetons": 0.0, "start_made_by": "relaxation in the learned potential PET-OMat", "start_angstrom": {"symbols": ["W", "W", "W", "W", "W", "W", "W", "W", "W", "W", "W", "W", "W", "W", "W", "W", "W", "W", "W", "W", "W", "W", "W", "W", "W", "W", "W", "W", "W", "W", "W", "W", "W", "W", "W", "W", "W", "W", "W", "W", "W", "W", "W", "W", "W", "W", "W", "W", "W", "W", "W", "W", "W", "W", "W", "W", "W", "W", "W", "W", "W", "W", "W", "W", "W", "W", "W", "W", "W", "W", "W", "W", "W", "W", "W", "W", "W", "W", "W", "W", "W", "W", "W", "W"], "cell": [[9.5064, 0.0, 0.0], [0.0, 7.085652, -0.0], [0.0, 3.306638, 20.520443]], "positions": [[3.970209, 3.600212, 15.519647], [0.779628, 8.123897, 16.835357], [2.358479, 5.814654, 17.08991], [0.761426, 3.705088, 18.057112], [2.355851, 8.637612, 18.879548], [0.770476, 6.485884, 19.421484], [2.352271, 4.395196, 20.117152], [0.767871, 5.997324, 0.43363], [2.354876, 3.906635, 1.129298], [0.771451, 1.754907, 1.671234], [2.345826, 6.687431, 2.49367], [0.774079, 4.577866, 3.460872], [2.364028, 2.268622, 3.715425], [8.723409, 6.792307, 5.031135], [2.373225, 8.440734, 14.781387], [0.788469, 6.260238, 14.281491], [2.377151, 4.167662, 13.43645], [0.790632, 9.103131, 12.713477], [2.374877, 6.957608, 12.073892], [0.790309, 4.85036, 11.343354], [2.374733, 2.725587, 10.60598], [0.790333, 7.666932, 9.944802], [2.374709, 5.542159, 9.207428], [0.790477, 3.434911, 8.47689], [2.375032, 1.289388, 7.837305], [0.792751, 6.224857, 7.114332], [2.372869, 4.132281, 6.269291], [0.788825, 1.951785, 5.769395], [7.139009, 3.600212, 15.519647], [3.948428, 8.123897, 16.835357], [5.527279, 5.814654, 17.08991], [3.930226, 3.705088, 18.057112], [5.524651, 8.637612, 18.879548], [3.939276, 6.485884, 19.421484], [5.521071, 4.395196, 20.117152], [3.936671, 5.997324, 0.43363], [5.523676, 3.906635, 1.129298], [3.940251, 1.754907, 1.671234], [5.514626, 6.687431, 2.49367], [3.942879, 4.577866, 3.460872], [5.532828, 2.268622, 3.715425], [2.385809, 6.792307, 5.031135], [5.542025, 8.440734, 14.781387], [3.957269, 6.260238, 14.281491], [5.545951, 4.167662, 13.43645], [3.959432, 9.103131, 12.713477], [5.543677, 6.957608, 12.073892], [3.959109, 4.85036, 11.343354], [5.543533, 2.725587, 10.60598], [3.959133, 7.666932, 9.944802], [5.543509, 5.542159, 9.207428], [3.959277, 3.434911, 8.47689], [5.543832, 1.289388, 7.837305], [3.961551, 6.224857, 7.114332], [5.541669, 4.132281, 6.269291], [3.957625, 1.951785, 5.769395], [0.801409, 3.600212, 15.519647], [7.117228, 8.123897, 16.835357], [8.696079, 5.814654, 17.08991], [7.099026, 3.705088, 18.057112], [8.693451, 8.637612, 18.879548], [7.108076, 6.485884, 19.421484], [8.689871, 4.395196, 20.117152], [7.105471, 5.997324, 0.43363], [8.692476, 3.906635, 1.129298], [7.109051, 1.754907, 1.671234], [8.683426, 6.687431, 2.49367], [7.111679, 4.577866, 3.460872], [8.701628, 2.268622, 3.715425], [5.554609, 6.792307, 5.031135], [8.710825, 8.440734, 14.781387], [7.126069, 6.260238, 14.281491], [8.714751, 4.167662, 13.43645], [7.128232, 9.103131, 12.713477], [8.712477, 6.957608, 12.073892], [7.127909, 4.85036, 11.343354], [8.712333, 2.725587, 10.60598], [7.127933, 7.666932, 9.944802], [8.712309, 5.542159, 9.207428], [7.128077, 3.434911, 8.47689], [8.712632, 1.289388, 7.837305], [7.130351, 6.224857, 7.114332], [8.710469, 4.132281, 6.269291], [7.126425, 1.951785, 5.769395]]}, "relaxed_by_dft_angstrom": {"symbols": ["W", "W", "W", "W", "W", "W", "W", "W", "W", "W", "W", "W", "W", "W", "W", "W", "W", "W", "W", "W", "W", "W", "W", "W", "W", "W", "W", "W", "W", "W", "W", "W", "W", "W", "W", "W", "W", "W", "W", "W", "W", "W", "W", "W", "W", "W", "W", "W", "W", "W", "W", "W", "W", "W", "W", "W", "W", "W", "W", "W", "W", "W", "W", "W", "W", "W", "W", "W", "W", "W", "W", "W", "W", "W", "W", "W", "W", "W", "W", "W", "W", "W", "W", "W"], "cell": [[9.5064, 0.0, 0.0], [0.0, 7.085652, 0.0], [0.0, 3.306638, 20.520443]], "positions": [[3.996915, 3.588903, 15.539296], [0.775267, 8.171619, 16.817255], [2.34788, 5.810677, 17.122332], [0.736823, 3.701571, 18.064305], [2.341086, 8.6205, 18.886133], [0.757346, 6.487982, 19.422564], [2.335511, 4.38627, 20.125752], [0.751111, 6.006249, 0.42503], [2.341746, 3.904537, 1.128218], [0.756686, 1.772019, 1.664649], [2.321223, 6.690948, 2.486477], [0.76348, 4.581842, 3.42845], [2.359667, 2.2209, 3.733527], [8.750115, 6.803617, 5.011486], [2.380183, 8.383916, 14.762069], [0.794782, 6.221426, 14.262288], [2.389247, 4.145923, 13.441897], [0.799712, 9.100869, 12.711982], [2.382005, 6.95183, 12.055969], [0.797826, 4.84338, 11.342468], [2.383155, 2.723658, 10.603787], [0.798755, 7.668861, 9.946995], [2.382226, 5.549139, 9.208314], [0.797605, 3.440689, 8.494813], [2.384112, 1.29165, 7.8388], [0.804847, 6.246596, 7.108885], [2.379182, 4.171093, 6.288494], [0.795783, 2.008603, 5.788713], [7.165715, 3.588903, 15.539296], [3.944067, 8.171619, 16.817255], [5.51668, 5.810677, 17.122332], [3.905623, 3.701571, 18.064305], [5.509886, 8.6205, 18.886133], [3.926146, 6.487982, 19.422564], [5.504311, 4.38627, 20.125752], [3.919911, 6.006249, 0.42503], [5.510546, 3.904537, 1.128218], [3.925486, 1.772019, 1.664649], [5.490023, 6.690948, 2.486477], [3.93228, 4.581842, 3.42845], [5.528467, 2.2209, 3.733527], [2.412515, 6.803617, 5.011486], [5.548983, 8.383916, 14.762069], [3.963582, 6.221426, 14.262288], [5.558047, 4.145923, 13.441897], [3.968512, 9.100869, 12.711982], [5.550805, 6.95183, 12.055969], [3.966626, 4.84338, 11.342468], [5.551955, 2.723658, 10.603787], [3.967555, 7.668861, 9.946995], [5.551026, 5.549139, 9.208314], [3.966405, 3.440689, 8.494813], [5.552912, 1.29165, 7.8388], [3.973647, 6.246596, 7.108885], [5.547982, 4.171093, 6.288494], [3.964583, 2.008603, 5.788713], [0.828115, 3.588903, 15.539296], [7.112867, 8.171619, 16.817255], [8.68548, 5.810677, 17.122332], [7.074423, 3.701571, 18.064305], [8.678686, 8.6205, 18.886133], [7.094946, 6.487982, 19.422564], [8.673111, 4.38627, 20.125752], [7.088711, 6.006249, 0.42503], [8.679346, 3.904537, 1.128218], [7.094286, 1.772019, 1.664649], [8.658823, 6.690948, 2.486477], [7.10108, 4.581842, 3.42845], [8.697267, 2.2209, 3.733527], [5.581315, 6.803617, 5.011486], [8.717783, 8.383916, 14.762069], [7.132382, 6.221426, 14.262288], [8.726847, 4.145923, 13.441897], [7.137312, 9.100869, 12.711982], [8.719605, 6.95183, 12.055969], [7.135426, 4.84338, 11.342468], [8.720755, 2.723658, 10.603787], [7.136355, 7.668861, 9.946995], [8.719826, 5.549139, 9.208314], [7.135205, 3.440689, 8.494813], [8.721712, 1.29165, 7.8388], [7.142447, 6.246596, 7.108885], [8.716782, 4.171093, 6.288494], [7.133383, 2.008603, 5.788713]]}}, {"cell": "Σ5(210) tilt boundary with one N", "site": "interstitial, 6 neighbours at 2.10–2.20 Å and the next at 3.50", "energy_from_the_grain_eV": -3.32, "k_mesh": [4, 5, 2], "energy_eV": -873735.0076081245, "stress_GPa": [[3.0366, -0.0152, -0.1127], [-0.0152, 4.7797, -0.0565], [-0.1127, -0.0565, -1.6049]], "total_site_moment_bohr_magnetons": 0.0, "start_made_by": "relaxation in the learned potential PET-OMat", "start_angstrom": {"symbols": ["W", "W", "W", "W", "W", "W", "W", "W", "W", "W", "W", "W", "W", "W", "W", "W", "W", "W", "W", "W", "W", "W", "W", "W", "W", "W", "W", "W", "W", "W", "W", "W", "W", "W", "W", "W", "W", "W", "W", "W", "W", "W", "W", "W", "W", "W", "W", "W", "W", "W", "W", "W", "W", "W", "W", "W", "W", "W", "W", "W", "W", "W", "W", "W", "W", "W", "W", "W", "W", "W", "W", "W", "W", "W", "W", "W", "W", "W", "W", "W", "W", "W", "W", "W", "N"], "cell": [[9.5064, 0.0, 0.0], [0.0, 7.085652, 0.0], [0.0, 3.306638, 20.520443]], "positions": [[3.979311, 3.607436, 15.541054], [0.770951, 8.170249, 16.817086], [2.364968, 5.781176, 17.158013], [0.777849, 3.660728, 18.118434], [2.356231, 8.598096, 18.894236], [0.777964, 6.472832, 19.449362], [2.355441, 4.366571, 20.151372], [0.768677, 5.987578, 0.441292], [2.357099, 3.89023, 1.141982], [0.76942, 1.757976, 1.681637], [2.343396, 6.681088, 2.494518], [0.773237, 4.575745, 3.441542], [2.36386, 2.219248, 3.742061], [8.732511, 6.81024, 5.01391], [2.371774, 8.418759, 14.76838], [0.754078, 6.266903, 14.271781], [2.373553, 4.179891, 13.453533], [0.802932, 9.116181, 12.696755], [2.37854, 6.974298, 12.05288], [0.802176, 4.864049, 11.3201], [2.380485, 2.744307, 10.600255], [0.795619, 7.686845, 9.93766], [2.379782, 5.56633, 9.202106], [0.792671, 3.457095, 8.486515], [2.377562, 1.307082, 7.838399], [0.797093, 6.259966, 7.107356], [2.375586, 4.184307, 6.283353], [0.791187, 2.017925, 5.791916], [7.17083, 3.631576, 15.566199], [3.948173, 8.144687, 16.819328], [5.51887, 5.781176, 17.158013], [3.927859, 3.680741, 18.080054], [5.519257, 8.598096, 18.894236], [3.939377, 6.468402, 19.43575], [5.516025, 4.366571, 20.151372], [3.935733, 5.987075, 0.438186], [5.521656, 3.89023, 1.141982], [3.937744, 1.758752, 1.681095], [5.512322, 6.681088, 2.494518], [3.941919, 4.576128, 3.441296], [5.532486, 2.219248, 3.742061], [2.396432, 6.810656, 5.015058], [5.547287, 8.418759, 14.76838], [3.958877, 6.251982, 14.241584], [5.555795, 4.179891, 13.453533], [3.961652, 9.12896, 12.71273], [5.54085, 6.974298, 12.05288], [3.960082, 4.866163, 11.340052], [5.541497, 2.744307, 10.600255], [3.960991, 7.68784, 9.942988], [5.540382, 5.56633, 9.202106], [3.959695, 3.457416, 8.489121], [5.545742, 1.307082, 7.838399], [3.964674, 6.261778, 7.111031], [5.542168, 4.184307, 6.283353], [3.95953, 2.018565, 5.792464], [0.787792, 3.631576, 15.566199], [7.125395, 8.170249, 16.817086], [8.695119, 5.762298, 17.198641], [7.077869, 3.660728, 18.118434], [8.690944, 8.597811, 18.90217], [7.100791, 6.472832, 19.449362], [8.688933, 4.36791, 20.149269], [7.102789, 5.987578, 0.441292], [8.692577, 3.89017, 1.142511], [7.106068, 1.757976, 1.681637], [8.681059, 6.681319, 2.492835], [7.110601, 4.575745, 3.441542], [8.701373, 2.218815, 3.741984], [5.56219, 6.810656, 5.015058], [8.71273, 8.485803, 14.752769], [7.163676, 6.266903, 14.271781], [8.717874, 4.105878, 13.30906], [7.120372, 9.116181, 12.696755], [8.712895, 6.976112, 12.045062], [7.117988, 4.864049, 11.3201], [8.714191, 2.731182, 10.573321], [7.126363, 7.686845, 9.93766], [8.713282, 5.565649, 9.201099], [7.126719, 3.457095, 8.486515], [8.714852, 1.301807, 7.830824], [7.132255, 6.259966, 7.107356], [8.712077, 4.183733, 6.284022], [7.127873, 2.017925, 5.791916], [8.705744, 5.062534, 15.199985]]}, "relaxed_by_dft_angstrom": {"symbols": ["W", "W", "W", "W", "W", "W", "W", "W", "W", "W", "W", "W", "W", "W", "W", "W", "W", "W", "W", "W", "W", "W", "W", "W", "W", "W", "W", "W", "W", "W", "W", "W", "W", "W", "W", "W", "W", "W", "W", "W", "W", "W", "W", "W", "W", "W", "W", "W", "W", "W", "W", "W", "W", "W", "W", "W", "W", "W", "W", "W", "W", "W", "W", "W", "W", "W", "W", "W", "W", "W", "W", "W", "W", "W", "W", "W", "W", "W", "W", "W", "W", "W", "W", "W", "N"], "cell": [[9.5064, 0.0, 0.0], [0.0, 7.085652, 0.0], [0.0, 3.306638, 20.520443]], "positions": [[3.985552, 3.607611, 15.541731], [0.773408, 8.167354, 16.827706], [2.371514, 5.798656, 17.155444], [0.777403, 3.660273, 18.116358], [2.357911, 8.602862, 18.898487], [0.77737, 6.474588, 19.44958], [2.353189, 4.366501, 20.14864], [0.764185, 5.986971, 0.444611], [2.351692, 3.885225, 1.140833], [0.764882, 1.755012, 1.681704], [2.326194, 6.67189, 2.50096], [0.77002, 4.565132, 3.445612], [2.361293, 2.211974, 3.743098], [8.743323, 6.813194, 5.01013], [2.369156, 8.430819, 14.769846], [0.761002, 6.271898, 14.271075], [2.374742, 4.184426, 13.449467], [0.804944, 9.10938, 12.702008], [2.382941, 6.973939, 12.054872], [0.803629, 4.866421, 11.323918], [2.381211, 2.744932, 10.600737], [0.797469, 7.686131, 9.93983], [2.382078, 5.56876, 9.199676], [0.795718, 3.459246, 8.486479], [2.380928, 1.310056, 7.840275], [0.802579, 6.261571, 7.100666], [2.378305, 4.185078, 6.280645], [0.794894, 2.02058, 5.793213], [7.142255, 3.626014, 15.540017], [3.947643, 8.152507, 16.82391], [5.513427, 5.793941, 17.151918], [3.922561, 3.68123, 18.082201], [5.514566, 8.604464, 18.897163], [3.936434, 6.47154, 19.434652], [5.511838, 4.366782, 20.145124], [3.931378, 5.987043, 0.442056], [5.518884, 3.885047, 1.139572], [3.935093, 1.753324, 1.681619], [5.510111, 6.671535, 2.500846], [3.939122, 4.561692, 3.437613], [5.533744, 2.212028, 3.743018], [2.428311, 6.807864, 5.016714], [5.549321, 8.425451, 14.768488], [3.956266, 6.25978, 14.253348], [5.551975, 4.184289, 13.441525], [3.96191, 9.126422, 12.716495], [5.540061, 6.973293, 12.053632], [3.961287, 4.866251, 11.340189], [5.544154, 2.744471, 10.59929], [3.963148, 7.689886, 9.943922], [5.543398, 5.568783, 9.199046], [3.96299, 3.460228, 8.488099], [5.549524, 1.30988, 7.840259], [3.970168, 6.263874, 7.120139], [5.545841, 4.185383, 6.280843], [3.963167, 2.02047, 5.792951], [0.78633, 3.630945, 15.549892], [7.121828, 8.160421, 16.828595], [8.695386, 5.766314, 17.171176], [7.085206, 3.660573, 18.105117], [8.689478, 8.597285, 18.906626], [7.095182, 6.473444, 19.448386], [8.684927, 4.377639, 20.14028], [7.098098, 5.987695, 0.442325], [8.687862, 3.887689, 1.144186], [7.103281, 1.754171, 1.680933], [8.671622, 6.674857, 2.492658], [7.107718, 4.565641, 3.442342], [8.700257, 2.214406, 3.743845], [5.552852, 6.808276, 5.017409], [8.711026, 8.510605, 14.764338], [7.157068, 6.270542, 14.268534], [8.71433, 4.101308, 13.304718], [7.118357, 9.107501, 12.699621], [8.715361, 6.971902, 12.057707], [7.121289, 4.866341, 11.323186], [8.716306, 2.730897, 10.576988], [7.129719, 7.68546, 9.939392], [8.716589, 5.568466, 9.202], [7.130831, 3.459011, 8.486826], [8.718605, 1.304511, 7.833568], [7.138272, 6.261163, 7.101693], [8.715207, 4.184362, 6.287666], [7.13105, 2.020428, 5.793601], [8.714103, 5.036752, 15.205901]]}}, {"cell": "Σ5(210) tilt boundary with one N", "site": "interstitial, 5 neighbours at 2.00–2.08 Å and the next at 3.30", "energy_from_the_grain_eV": -3.142, "k_mesh": [4, 5, 2], "energy_eV": -873734.818019287, "stress_GPa": [[2.8427, -0.0004, -0.221], [-0.0004, 4.095, 0.0413], [-0.221, 0.0413, -2.0217]], "total_site_moment_bohr_magnetons": 0.0, "start_made_by": "relaxation in the learned potential PET-OMat", "start_angstrom": {"symbols": ["W", "W", "W", "W", "W", "W", "W", "W", "W", "W", "W", "W", "W", "W", "W", "W", "W", "W", "W", "W", "W", "W", "W", "W", "W", "W", "W", "W", "W", "W", "W", "W", "W", "W", "W", "W", "W", "W", "W", "W", "W", "W", "W", "W", "W", "W", "W", "W", "W", "W", "W", "W", "W", "W", "W", "W", "W", "W", "W", "W", "W", "W", "W", "W", "W", "W", "W", "W", "W", "W", "W", "W", "W", "W", "W", "W", "W", "W", "W", "W", "W", "W", "W", "W", "N"], "cell": [[9.5064, 0.0, 0.0], [0.0, 7.085652, 0.0], [0.0, 3.306638, 20.520443]], "positions": [[3.910668, 3.584175, 15.4912], [0.730532, 8.172414, 16.82387], [2.357671, 5.968786, 16.904058], [0.812198, 3.645901, 18.149949], [2.353496, 8.537681, 18.911526], [0.774087, 6.433377, 19.430433], [2.351485, 4.340644, 20.218303], [0.763893, 5.969262, 0.44987], [2.355129, 3.871667, 1.147809], [0.760015, 1.748627, 1.702458], [2.343611, 6.668517, 2.505702], [0.772489, 4.567145, 3.449109], [2.363925, 2.211835, 3.754405], [8.735528, 6.808705, 5.022548], [2.375282, 8.376999, 14.762646], [0.785232, 6.237157, 14.247475], [2.380426, 4.165306, 13.378068], [0.789926, 9.124301, 12.707945], [2.375447, 6.976477, 12.049334], [0.784062, 4.869757, 11.324204], [2.376743, 2.74405, 10.595613], [0.792038, 7.692403, 9.945194], [2.375834, 5.569561, 9.205016], [0.790871, 3.460156, 8.492239], [2.377404, 1.308326, 7.84226], [0.795709, 6.263141, 7.116309], [2.374629, 4.185194, 6.288628], [0.790319, 2.018439, 5.80089], [7.148263, 3.59733, 15.540038], [3.997318, 8.172414, 16.82387], [5.519062, 5.775236, 17.143556], [3.875024, 3.645901, 18.149949], [5.527058, 8.590589, 18.910737], [3.936171, 6.433377, 19.430433], [5.52651, 4.355593, 20.162574], [3.939077, 5.969262, 0.44987], [5.52519, 3.877608, 1.144532], [3.946977, 1.748627, 1.702458], [5.515248, 6.670365, 2.503738], [3.942853, 4.567145, 3.449109], [5.536896, 2.217374, 3.753491], [2.395063, 6.80708, 5.024232], [5.549026, 8.416011, 14.75795], [3.964026, 6.237157, 14.247475], [5.556626, 4.175945, 13.427809], [3.964882, 9.124301, 12.707945], [5.546966, 6.980949, 12.049247], [3.967606, 4.869757, 11.324204], [5.54654, 2.746991, 10.598917], [3.961448, 7.692403, 9.945194], [5.545622, 5.569797, 9.20615], [3.960023, 3.460156, 8.492239], [5.546052, 1.308941, 7.843713], [3.965143, 6.263141, 7.116309], [5.543646, 4.185877, 6.289934], [3.960244, 2.018439, 5.80089], [0.879458, 3.584175, 15.4912], [7.117125, 8.15596, 16.825981], [8.70268, 5.775236, 17.143556], [7.096811, 3.672502, 18.081058], [8.686334, 8.590589, 18.910737], [7.108329, 6.449678, 19.436577], [8.68286, 4.355593, 20.162574], [7.104685, 5.977624, 0.446076], [8.691468, 3.877608, 1.144532], [7.106696, 1.750486, 1.688594], [8.678374, 6.670365, 2.503738], [7.110871, 4.57017, 3.44715], [8.697354, 2.217374, 3.753491], [5.560998, 6.808705, 5.022548], [8.707938, 8.416011, 14.75795], [7.127829, 6.243372, 14.249133], [8.710626, 4.175945, 13.427809], [7.130604, 9.128878, 12.703879], [8.710328, 6.980949, 12.049247], [7.129034, 4.868752, 11.334544], [8.713345, 2.746991, 10.598917], [7.129943, 7.691152, 9.945359], [8.712446, 5.569797, 9.20615], [7.128647, 3.460836, 8.493602], [8.715156, 1.308941, 7.843713], [7.133626, 6.263285, 7.114145], [8.712012, 4.185877, 6.289934], [7.128482, 2.018031, 5.802802], [2.368296, 3.936564, 16.797575]]}, "relaxed_by_dft_angstrom": {"symbols": ["W", "W", "W", "W", "W", "W", "W", "W", "W", "W", "W", "W", "W", "W", "W", "W", "W", "W", "W", "W", "W", "W", "W", "W", "W", "W", "W", "W", "W", "W", "W", "W", "W", "W", "W", "W", "W", "W", "W", "W", "W", "W", "W", "W", "W", "W", "W", "W", "W", "W", "W", "W", "W", "W", "W", "W", "W", "W", "W", "W", "W", "W", "W", "W", "W", "W", "W", "W", "W", "W", "W", "W", "W", "W", "W", "W", "W", "W", "W", "W", "W", "W", "W", "W", "N"], "cell": [[9.5064, 0.0, 0.0], [0.0, 7.085652, 0.0], [0.0, 3.306638, 20.520443]], "positions": [[3.87102, 3.570963, 15.485863], [0.702916, 8.158236, 16.827416], [2.355233, 5.989538, 16.918216], [0.812156, 3.617354, 18.136095], [2.343022, 8.531116, 18.901678], [0.754856, 6.432881, 19.431636], [2.335383, 4.352168, 20.195534], [0.747337, 5.971126, 0.442547], [2.338363, 3.868228, 1.149222], [0.744792, 1.74224, 1.697928], [2.31124, 6.660669, 2.500511], [0.763579, 4.555777, 3.441771], [2.359651, 2.204004, 3.75705], [8.758358, 6.808473, 5.021069], [2.374064, 8.37783, 14.769447], [0.790236, 6.243864, 14.254691], [2.385523, 4.163067, 13.364174], [0.797563, 9.121703, 12.702796], [2.384311, 6.976179, 12.048107], [0.792538, 4.872255, 11.321331], [2.386503, 2.745388, 10.59], [0.80233, 7.693426, 9.942875], [2.386735, 5.573651, 9.201316], [0.801269, 3.464309, 8.489804], [2.390328, 1.311589, 7.839141], [0.813335, 6.266987, 7.113797], [2.384407, 4.190282, 6.284084], [0.799496, 2.023706, 5.800264], [7.201802, 3.596936, 15.55075], [4.012641, 8.161162, 16.825141], [5.50473, 5.778295, 17.161103], [3.869107, 3.617877, 18.153114], [5.517275, 8.584247, 18.911734], [3.928343, 6.433899, 19.43408], [5.509756, 4.354463, 20.165849], [3.919136, 5.970055, 0.446469], [5.509347, 3.872331, 1.148325], [3.930081, 1.743242, 1.70141], [5.471047, 6.659873, 2.507956], [3.928292, 4.553579, 3.444408], [5.535089, 2.205277, 3.753688], [2.42989, 6.806285, 5.015812], [5.551779, 8.438648, 14.762395], [3.965278, 6.243786, 14.260254], [5.558354, 4.186018, 13.444231], [3.969752, 9.12423, 12.709026], [5.551951, 6.982422, 12.056182], [3.978108, 4.872284, 11.324764], [5.554152, 2.749798, 10.603362], [3.971425, 7.694343, 9.945199], [5.554751, 5.572558, 9.207766], [3.971738, 3.463915, 8.490465], [5.558425, 1.311486, 7.845217], [3.983859, 6.268897, 7.115413], [5.552584, 4.188498, 6.290252], [3.97259, 2.023254, 5.799488], [0.881745, 3.577437, 15.465401], [7.111208, 8.166288, 16.825628], [8.707535, 5.770419, 17.165075], [7.063035, 3.669342, 18.077101], [8.672186, 8.589926, 18.908879], [7.096819, 6.445925, 19.437198], [8.669639, 4.353403, 20.156823], [7.08671, 5.975307, 0.449629], [8.676617, 3.872952, 1.147531], [7.09204, 1.74304, 1.687507], [8.655126, 6.660255, 2.508927], [7.100093, 4.559725, 3.442721], [8.692169, 2.20665, 3.753187], [5.615401, 6.806745, 5.020648], [8.713084, 8.429155, 14.756], [7.12857, 6.242189, 14.257778], [8.718525, 4.184394, 13.415992], [7.136554, 9.133563, 12.708234], [8.719908, 6.980999, 12.051155], [7.135468, 4.869608, 11.335888], [8.722588, 2.747816, 10.598245], [7.139037, 7.69476, 9.950275], [8.721428, 5.571955, 9.206207], [7.13859, 3.463897, 8.493261], [8.727688, 1.310876, 7.844244], [7.151736, 6.268131, 7.122569], [8.720731, 4.18853, 6.291322], [7.139639, 2.024775, 5.804978], [2.357873, 3.996487, 16.801576]]}}, {"cell": "Σ5(210) tilt boundary with one N", "site": "interstitial, 5 neighbours at 2.05–2.18 Å and the next at 3.24", "energy_from_the_grain_eV": -3.129, "k_mesh": [4, 5, 2], "energy_eV": -873734.7887769581, "stress_GPa": [[3.0051, -0.0293, -0.5168], [-0.0293, 4.1689, -0.5585], [-0.5168, -0.5585, -2.4243]], "total_site_moment_bohr_magnetons": 0.0, "start_made_by": "relaxation in the learned potential PET-OMat", "start_angstrom": {"symbols": ["W", "W", "W", "W", "W", "W", "W", "W", "W", "W", "W", "W", "W", "W", "W", "W", "W", "W", "W", "W", "W", "W", "W", "W", "W", "W", "W", "W", "W", "W", "W", "W", "W", "W", "W", "W", "W", "W", "W", "W", "W", "W", "W", "W", "W", "W", "W", "W", "W", "W", "W", "W", "W", "W", "W", "W", "W", "W", "W", "W", "W", "W", "W", "W", "W", "W", "W", "W", "W", "W", "W", "W", "W", "W", "W", "W", "W", "W", "W", "W", "W", "W", "W", "W", "N"], "cell": [[9.5064, 0.0, 0.0], [0.0, 7.085652, 0.0], [0.0, 3.306638, 20.520443]], "positions": [[4.058983, 3.478245, 15.547421], [0.779204, 7.92423, 16.929657], [2.423108, 5.544554, 16.414953], [0.75889, 3.813141, 18.145266], [2.350424, 8.685312, 18.946311], [0.770408, 6.529227, 19.549652], [2.371253, 4.416993, 20.22355], [0.766764, 6.049129, 0.486966], [2.365367, 3.958093, 1.20224], [0.768775, 1.81786, 1.732266], [2.354238, 6.740195, 2.526079], [0.77295, 4.629397, 3.492862], [2.370368, 2.264583, 3.774919], [8.737561, 6.833519, 5.042399], [2.367423, 8.34779, 14.781137], [0.789908, 6.212299, 14.169779], [2.387368, 4.130695, 13.480668], [0.792683, 9.087972, 12.724648], [2.379748, 6.950166, 12.037382], [0.791113, 4.830378, 11.357075], [2.37463, 2.722143, 10.620478], [0.792022, 7.666943, 9.945676], [2.373867, 5.5452, 9.217616], [0.790726, 3.439166, 8.51191], [2.376747, 1.292153, 7.854911], [0.795705, 6.242995, 7.119213], [2.37456, 4.176762, 6.313959], [0.790561, 2.016746, 5.813004], [7.0681, 3.478245, 15.547421], [3.894593, 8.07426, 16.866384], [5.52615, 5.788391, 17.203976], [3.881486, 3.716273, 18.096106], [5.521975, 8.65109, 18.884896], [3.937693, 6.515282, 19.472138], [5.519964, 4.419302, 20.152135], [3.949426, 6.043634, 0.454938], [5.523608, 3.942747, 1.157861], [3.950435, 1.812995, 1.713968], [5.51209, 6.731303, 2.516037], [3.946765, 4.630084, 3.482105], [5.532404, 2.27526, 3.772128], [2.389522, 6.833519, 5.042399], [5.543761, 8.338649, 14.794465], [3.985053, 6.219274, 14.198758], [5.548905, 4.132292, 13.426706], [3.96018, 9.089689, 12.719935], [5.543926, 6.952178, 12.035007], [3.955647, 4.83366, 11.341066], [5.545222, 2.720559, 10.613244], [3.960979, 7.667717, 9.944361], [5.544313, 5.545142, 9.215623], [3.958516, 3.439095, 8.509506], [5.545883, 1.291246, 7.853999], [3.964583, 6.243151, 7.115092], [5.543108, 4.177459, 6.316832], [3.960435, 2.014706, 5.814308], [0.810342, 3.397594, 15.533077], [7.170214, 8.07426, 16.866384], [8.629191, 5.544554, 16.414953], [7.142693, 3.716273, 18.096106], [8.693525, 8.685312, 18.946311], [7.109522, 6.515282, 19.472138], [8.668674, 4.416993, 20.22355], [7.090501, 6.043634, 0.454938], [8.681848, 3.958093, 1.20224], [7.093514, 1.812995, 1.713968], [8.669941, 6.740195, 2.526079], [7.105534, 4.630084, 3.482105], [8.694439, 2.264583, 3.774919], [5.563542, 6.837027, 5.036757], [8.720098, 8.34779, 14.781137], [7.101162, 6.219274, 14.198758], [8.710441, 4.130695, 13.480668], [7.131586, 9.089689, 12.719935], [8.708103, 6.950166, 12.037382], [7.132978, 4.83366, 11.341066], [8.715813, 2.722143, 10.620478], [7.129464, 7.667717, 9.944361], [8.714759, 5.5452, 9.217616], [7.129335, 3.439095, 8.509506], [8.715018, 1.292153, 7.854911], [7.133226, 6.243151, 7.115092], [8.711655, 4.176762, 6.313959], [7.127086, 2.014706, 5.814308], [0.783575, 5.90264, 17.616124]]}, "relaxed_by_dft_angstrom": {"symbols": ["W", "W", "W", "W", "W", "W", "W", "W", "W", "W", "W", "W", "W", "W", "W", "W", "W", "W", "W", "W", "W", "W", "W", "W", "W", "W", "W", "W", "W", "W", "W", "W", "W", "W", "W", "W", "W", "W", "W", "W", "W", "W", "W", "W", "W", "W", "W", "W", "W", "W", "W", "W", "W", "W", "W", "W", "W", "W", "W", "W", "W", "W", "W", "W", "W", "W", "W", "W", "W", "W", "W", "W", "W", "W", "W", "W", "W", "W", "W", "W", "W", "W", "W", "W", "N"], "cell": [[9.5064, 0.0, 0.0], [0.0, 7.085652, 0.0], [0.0, 3.306638, 20.520443]], "positions": [[4.10095, 3.466677, 15.555848], [0.764668, 7.868758, 16.938009], [2.446551, 5.531265, 16.394836], [0.726363, 3.795608, 18.152855], [2.311697, 8.684787, 18.937414], [0.722664, 6.513576, 19.518554], [2.320708, 4.413995, 20.212776], [0.705214, 6.03295, 0.483609], [2.313339, 3.93539, 1.193206], [0.714607, 1.795756, 1.725553], [2.242823, 6.716284, 2.532707], [0.738979, 4.592944, 3.476303], [2.354864, 2.238971, 3.775219], [8.851816, 6.826223, 5.032963], [2.379604, 8.374573, 14.788433], [0.803377, 6.234297, 14.193313], [2.402305, 4.14113, 13.480768], [0.813766, 9.09171, 12.724042], [2.403294, 6.961508, 12.046081], [0.820183, 4.848807, 11.361456], [2.404944, 2.736337, 10.622675], [0.823918, 7.68188, 9.950107], [2.404606, 5.560182, 9.21887], [0.823834, 3.458588, 8.514643], [2.415649, 1.31016, 7.857818], [0.849797, 6.264025, 7.132186], [2.402438, 4.193517, 6.305765], [0.822299, 2.030578, 5.820217], [7.091114, 3.470113, 15.522359], [3.882123, 8.062935, 16.879288], [5.50136, 5.771867, 17.230142], [3.843015, 3.699573, 18.121145], [5.477697, 8.644914, 18.89557], [3.888758, 6.511669, 19.475069], [5.467658, 4.40897, 20.16743], [3.888451, 6.025846, 0.465936], [5.473984, 3.927662, 1.160495], [3.892781, 1.790345, 1.717654], [5.410408, 6.706124, 2.525543], [3.907555, 4.584973, 3.469515], [5.515367, 2.259012, 3.769542], [2.497753, 6.825063, 5.032298], [5.557097, 8.371424, 14.796468], [3.99338, 6.247281, 14.211631], [5.567134, 4.154915, 13.429389], [3.982951, 9.100572, 12.724355], [5.567349, 6.9652, 12.044704], [3.985201, 4.851935, 11.343056], [5.574006, 2.737502, 10.615345], [3.9927, 7.684601, 9.94874], [5.573897, 5.561625, 9.215927], [3.991628, 3.458799, 8.504984], [5.585551, 1.309087, 7.854612], [4.019955, 6.265139, 7.12505], [5.571034, 4.195713, 6.309407], [3.992076, 2.027432, 5.81639], [0.825771, 3.371112, 15.53044], [7.14659, 8.052176, 16.879412], [8.595906, 5.543389, 16.388572], [7.066791, 3.681158, 18.103789], [8.651545, 8.681355, 18.934667], [7.065775, 6.501154, 19.466258], [8.618109, 4.414, 20.202248], [7.030158, 6.023596, 0.460633], [8.631307, 3.939833, 1.191961], [7.04562, 1.790111, 1.713689], [8.568738, 6.71908, 2.533235], [7.077553, 4.593427, 3.467931], [8.680506, 2.247152, 3.773855], [5.683759, 6.837621, 5.022115], [8.732307, 8.376597, 14.793109], [7.120624, 6.249567, 14.206498], [8.737493, 4.142449, 13.470781], [7.151224, 9.097724, 12.718559], [8.736361, 6.963103, 12.043998], [7.157011, 4.852714, 11.343356], [8.744538, 2.73676, 10.620669], [7.160284, 7.683824, 9.947493], [8.744809, 5.561109, 9.218389], [7.161469, 3.45974, 8.506595], [8.754833, 1.310411, 7.858592], [7.188027, 6.26484, 7.126367], [8.740966, 4.194753, 6.308493], [7.160268, 2.03153, 5.818138], [0.772272, 5.893756, 17.564104]]}}], "run_times": ["r²SCAN equation of state in the DFT code (1 atoms): 12 s on 16 vCPUs (Intel Xeon).", "vibrations with the learned potential PET-OMat (128 atoms): 84 s on 16 vCPUs (AMD EPYC).", "search for sites, and vibrations, with the learned potential PET-OMat, 4 runs (84 to 128 atoms): 151 to 270 s each on 16 vCPUs (AMD EPYC).", "r²SCAN relaxation, 9 runs (84 to 128 atoms): 60 to 1,058 s each on 16 vCPUs (AMD EPYC, Intel Xeon).", "r²SCAN relaxation, 4 runs (96 to 129 atoms): 114 to 609 s each on 60 vCPUs (AMD EPYC).", "search for the boundary's structure with the learned potential PET-OMat, 3 runs (84 to 108 atoms): 39 to 58 s each on 16 vCPUs (AMD EPYC, Intel Xeon)."]}